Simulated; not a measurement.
{"material": "Be in Ta at 650 K", "family": "solutes at the grain boundaries of liners, plugs and other chip metals", "design": {"metal": "Ta", "solute": "Be", "kelvin": 650}, "subject": "A solute's segregation to high-angle grain boundaries of a metal", "method": "The DFT code: r²SCAN with PAW at 420 eV and Gaussian smearing of 0.2 eV, extrapolated to none, with spin where the host is Co, and a starting spin on solutes that may keep one. One solute lies in a crystal of 96 to 128 atoms, or at one of three high-angle boundaries in a periodic bicrystal of 80 to 112. The learned potential PET-OMat (or PET-MAD, for Ti, and for O and F in Co, Mo and W) picks up to four sites at each, and DFT relaxes them. The boundaries' widths, the harmonic vibrations and the thermal expansion come from such a potential. White and Coghlan's isotherm combines the sites. Each energy is corrected, from DFT's stress, for the strain that the cell would release if the grain could swell or the boundary widen. The boundary's stiffness is the potential's.", "check_against_measurements": {"summary": "No usable free energy of one solute was found measured in any of these metals, so the checks are on others. On fourteen pairs in Cu, Ni, Al, Pt and Nb, the change between two solutes was 0.28 eV off, against 0.46 for predicting no change, and on ten in Fe it was 0.55 against 0.35, mostly since P and S were 1.1 and 0.7 eV too strong, with nearly every large change in the right direction. The measured values were about 0.6 of ours, so the error grows with the strength. Four pairs in hcp metals were checked, which is too few for a verdict. Ca and Y in Mg (−0.37 and −0.25 eV) were near the −0.32 and −0.27 that we derived from single boundaries' profiles (Mouhib 2024, whose own value from the peak is about −0.16, and Robson 2016). Co and Cr in Zr were too strong by 1.2 and 0.5 eV, against tracer diffusion's −0.07 and 0 (Corvalán Moya 2007), and the cause is unchecked. In an as-grown Ru film, which needn't be at equilibrium, one impurity that segregates in our calculation wasn't enriched at the boundaries (Wang and co-workers). Nothing checks the deepest site or the added volume, and the clean boundaries' energies, which the reports print, failed a check against hot metals, by threefold in W and Mo.", "properties": {"free energy of segregation to the boundaries": {"bar": "unchecked", "least_change_taken_as_resolved": "0.7 eV"}}, "failed": {"a clean boundary's energy": "an error in a change of 0.60 in the logarithm, against a bar of 0.30 and 0.50 for predicting no change"}}, "limits": "Three ordered boundaries stand for a polycrystal's. The sites fill independently, so solutes neither attract nor repel one another, beyond their own images 5 to 10 Å away. Whether the solute would dissolve or precipitate isn't tested. A site is set aside if the boundary rebuilds around it and stays so without the solute. In the small cell one grain can slide about 1 Å towards a solute. Such sites are kept, and their number is rough. A solute with no preference comes out near −0.05 eV, since the sites that are counted can make several monolayers. The boundaries in Ti, hcp Co and Au include twins or other boundaries of low energy, since some that are more general rebuild in the potential. r²SCAN in the DFT code gives hcp Co a fault of −75 mJ/m², against a measured 27 (Korner 1983), and magnetises Pd, which is held nonmagnetic here. The causes are unchecked. A solute with spin starts from one state in each cell, and no lower one is sought. In test cells of non-magnetic metals, of which only Cu's had a grain boundary, other starts lowered none by more than 0.13 eV, except Co in Au (0.7 eV). At the twist boundaries of Ti and hcp Co, the k-mesh lacks some of the cell's symmetry along its long axis, which the DFT code may warn of. The effect wasn't measured.", "values": [{"property": "volume that one dissolved atom adds", "value": -6.76, "unit": "Å³"}, {"property": "free energy of segregation to the boundaries", "value": -2.905, "unit": "eV"}, {"property": "segregation energy at the deepest site that was calculated", "value": -2.729, "unit": "eV"}], "free_energy_of_segregation_eV_by_kelvin": {"400": -2.832, "500": -2.861, "600": -2.89, "700": -2.919, "800": -2.947, "900": -2.975}, "report": "Ta is bcc here, with a = 3.305 Å and a bulk modulus of 202 GPa.\nIn the grain, Be (in place of one Ta, 14 neighbours at 2.80–3.32 Å and the next at 4.66) changes the volume by -6.76 Å³, or -37% of one Ta atom's. The learned potential PET-OMat relaxed that cell, and r²SCAN relaxed it further.\nThe energy to move one Be from the grain to each site, without vibrations, so that a negative one attracts it. The learned potential PET-OMat picked and first relaxed these sites, and r²SCAN in the DFT code relaxed them further wherever its forces asked for that. A site's number names a place in that clean boundary, and is the same for every solute in this metal. Its count can take in other sites that are nearly alike.\n  Σ11(332) tilt, clean 1.24 J/m² at 0 K:\n    -1.39 eV, counted as 7.8 sites/nm² (in place of one Ta, with the grains slid, 12 neighbours at 2.55–3.33 Å and the next at 4.34)\n    -1.08 eV, counted as 7.8 sites/nm² (interstitial, with like sites only 3.03 Å apart, 10 neighbours at 2.37–3.10 Å and the next at 3.75)\n  Σ5(310) tilt, clean 1.55 J/m² at 0 K:\n    -2.73 eV, counted as 11.6 sites/nm² (interstitial, with the grains slid, 9 neighbours at 2.44–2.99 Å and the next at 3.80)\n    -2.73 eV, counted as 11.6 sites/nm² (interstitial, with the grains slid, 9 neighbours at 2.44–2.99 Å and the next at 3.80), with an unstable mode in the potential\n  Σ5(210) tilt, clean 1.50 J/m² at 0 K:\n    -2.10 eV, counted as 4.1 sites/nm² (interstitial, 9 neighbours at 2.43–2.94 Å and the next at 3.81)\n    Sites set aside, since the metal stayed rebuilt in the potential once the solute was gone: 2.\nTo the three boundaries together, at 650 K and a quarter of a monolayer, the free energy of segregation is -2.90 eV. It would be -2.69 without the vibrations and thermal expansion, which are the learned potential's, on the structures that it relaxed.", "cells": [{"cell": "clean grain", "k_mesh": [4, 4, 4], "energy_eV": -1272872.4726593425, "stress_GPa": [[-0.051, 0.0, -0.0], [0.0, -0.051, 0.0], [-0.0, 0.0, -0.051]], "total_site_moment_bohr_magnetons": 0.0, "start_made_by": "the ideal lattice", "start_angstrom": {"symbols": ["Ta", "Ta", "Ta", "Ta", "Ta", "Ta", "Ta", "Ta", "Ta", "Ta", "Ta", "Ta", "Ta", "Ta", "Ta", "Ta", "Ta", "Ta", "Ta", "Ta", "Ta", "Ta", "Ta", "Ta", "Ta", "Ta", "Ta", "Ta", "Ta", "Ta", "Ta", "Ta", "Ta", "Ta", "Ta", "Ta", "Ta", "Ta", "Ta", "Ta", "Ta", "Ta", "Ta", "Ta", "Ta", "Ta", "Ta", "Ta", "Ta", "Ta", "Ta", "Ta", "Ta", "Ta", "Ta", "Ta", "Ta", "Ta", "Ta", "Ta", "Ta", "Ta", "Ta", "Ta", "Ta", "Ta", "Ta", "Ta", "Ta", "Ta", "Ta", "Ta", "Ta", "Ta", "Ta", "Ta", "Ta", "Ta", "Ta", "Ta", "Ta", "Ta", "Ta", "Ta", "Ta", "Ta", "Ta", "Ta", "Ta", "Ta", "Ta", "Ta", "Ta", "Ta", "Ta", "Ta", "Ta", "Ta", "Ta", "Ta", "Ta", "Ta", "Ta", "Ta", "Ta", "Ta", "Ta", "Ta", "Ta", "Ta", "Ta", "Ta", "Ta", "Ta", "Ta", "Ta", "Ta", "Ta", "Ta", "Ta", "Ta", "Ta", "Ta", "Ta", "Ta", "Ta", "Ta", "Ta"], "cell": [[13.2208, 0.0, 0.0], [0.0, 13.2208, 0.0], [0.0, 0.0, 13.2208]], "positions": [[0.0, 0.0, 0.0], [1.6526, 1.6526, 1.6526], [0.0, 0.0, 3.3052], [1.6526, 1.6526, 4.9578], [0.0, 0.0, 6.6104], [1.6526, 1.6526, 8.263], [0.0, 0.0, 9.9156], [1.6526, 1.6526, 11.5682], [0.0, 3.3052, 0.0], [1.6526, 4.9578, 1.6526], [0.0, 3.3052, 3.3052], [1.6526, 4.9578, 4.9578], [0.0, 3.3052, 6.6104], [1.6526, 4.9578, 8.263], [0.0, 3.3052, 9.9156], [1.6526, 4.9578, 11.5682], [0.0, 6.6104, 0.0], [1.6526, 8.263, 1.6526], [0.0, 6.6104, 3.3052], [1.6526, 8.263, 4.9578], [0.0, 6.6104, 6.6104], [1.6526, 8.263, 8.263], [0.0, 6.6104, 9.9156], [1.6526, 8.263, 11.5682], [0.0, 9.9156, 0.0], [1.6526, 11.5682, 1.6526], [0.0, 9.9156, 3.3052], [1.6526, 11.5682, 4.9578], [0.0, 9.9156, 6.6104], [1.6526, 11.5682, 8.263], [0.0, 9.9156, 9.9156], [1.6526, 11.5682, 11.5682], [3.3052, 0.0, 0.0], [4.9578, 1.6526, 1.6526], [3.3052, 0.0, 3.3052], [4.9578, 1.6526, 4.9578], [3.3052, 0.0, 6.6104], [4.9578, 1.6526, 8.263], [3.3052, 0.0, 9.9156], [4.9578, 1.6526, 11.5682], [3.3052, 3.3052, 0.0], [4.9578, 4.9578, 1.6526], [3.3052, 3.3052, 3.3052], [4.9578, 4.9578, 4.9578], [3.3052, 3.3052, 6.6104], [4.9578, 4.9578, 8.263], [3.3052, 3.3052, 9.9156], [4.9578, 4.9578, 11.5682], [3.3052, 6.6104, 0.0], [4.9578, 8.263, 1.6526], [3.3052, 6.6104, 3.3052], [4.9578, 8.263, 4.9578], [3.3052, 6.6104, 6.6104], [4.9578, 8.263, 8.263], [3.3052, 6.6104, 9.9156], [4.9578, 8.263, 11.5682], [3.3052, 9.9156, 0.0], [4.9578, 11.5682, 1.6526], [3.3052, 9.9156, 3.3052], [4.9578, 11.5682, 4.9578], [3.3052, 9.9156, 6.6104], [4.9578, 11.5682, 8.263], [3.3052, 9.9156, 9.9156], [4.9578, 11.5682, 11.5682], [6.6104, 0.0, 0.0], [8.263, 1.6526, 1.6526], [6.6104, 0.0, 3.3052], [8.263, 1.6526, 4.9578], [6.6104, 0.0, 6.6104], [8.263, 1.6526, 8.263], [6.6104, 0.0, 9.9156], [8.263, 1.6526, 11.5682], [6.6104, 3.3052, 0.0], [8.263, 4.9578, 1.6526], [6.6104, 3.3052, 3.3052], [8.263, 4.9578, 4.9578], [6.6104, 3.3052, 6.6104], [8.263, 4.9578, 8.263], [6.6104, 3.3052, 9.9156], [8.263, 4.9578, 11.5682], [6.6104, 6.6104, 0.0], [8.263, 8.263, 1.6526], [6.6104, 6.6104, 3.3052], [8.263, 8.263, 4.9578], [6.6104, 6.6104, 6.6104], [8.263, 8.263, 8.263], [6.6104, 6.6104, 9.9156], [8.263, 8.263, 11.5682], [6.6104, 9.9156, 0.0], [8.263, 11.5682, 1.6526], [6.6104, 9.9156, 3.3052], [8.263, 11.5682, 4.9578], [6.6104, 9.9156, 6.6104], [8.263, 11.5682, 8.263], [6.6104, 9.9156, 9.9156], [8.263, 11.5682, 11.5682], [9.9156, 0.0, 0.0], [11.5682, 1.6526, 1.6526], [9.9156, 0.0, 3.3052], [11.5682, 1.6526, 4.9578], [9.9156, 0.0, 6.6104], [11.5682, 1.6526, 8.263], [9.9156, 0.0, 9.9156], [11.5682, 1.6526, 11.5682], [9.9156, 3.3052, 0.0], [11.5682, 4.9578, 1.6526], [9.9156, 3.3052, 3.3052], [11.5682, 4.9578, 4.9578], [9.9156, 3.3052, 6.6104], [11.5682, 4.9578, 8.263], [9.9156, 3.3052, 9.9156], [11.5682, 4.9578, 11.5682], [9.9156, 6.6104, 0.0], [11.5682, 8.263, 1.6526], [9.9156, 6.6104, 3.3052], [11.5682, 8.263, 4.9578], [9.9156, 6.6104, 6.6104], [11.5682, 8.263, 8.263], [9.9156, 6.6104, 9.9156], [11.5682, 8.263, 11.5682], [9.9156, 9.9156, 0.0], [11.5682, 11.5682, 1.6526], [9.9156, 9.9156, 3.3052], [11.5682, 11.5682, 4.9578], [9.9156, 9.9156, 6.6104], [11.5682, 11.5682, 8.263], [9.9156, 9.9156, 9.9156], [11.5682, 11.5682, 11.5682]]}, "relaxed_by_dft_angstrom": {"symbols": ["Ta", "Ta", "Ta", "Ta", "Ta", "Ta", "Ta", "Ta", "Ta", "Ta", "Ta", "Ta", "Ta", "Ta", "Ta", "Ta", "Ta", "Ta", "Ta", "Ta", "Ta", "Ta", "Ta", "Ta", "Ta", "Ta", "Ta", "Ta", "Ta", "Ta", "Ta", "Ta", "Ta", "Ta", "Ta", "Ta", "Ta", "Ta", "Ta", "Ta", "Ta", "Ta", "Ta", "Ta", "Ta", "Ta", "Ta", "Ta", "Ta", "Ta", "Ta", "Ta", "Ta", "Ta", "Ta", "Ta", "Ta", "Ta", "Ta", "Ta", "Ta", "Ta", "Ta", "Ta", "Ta", "Ta", "Ta", "Ta", "Ta", "Ta", "Ta", "Ta", "Ta", "Ta", "Ta", "Ta", "Ta", "Ta", "Ta", "Ta", "Ta", "Ta", "Ta", "Ta", "Ta", "Ta", "Ta", "Ta", "Ta", "Ta", "Ta", "Ta", "Ta", "Ta", "Ta", "Ta", "Ta", "Ta", "Ta", "Ta", "Ta", "Ta", "Ta", "Ta", "Ta", "Ta", "Ta", "Ta", "Ta", "Ta", "Ta", "Ta", "Ta", "Ta", "Ta", "Ta", "Ta", "Ta", "Ta", "Ta", "Ta", "Ta", "Ta", "Ta", "Ta", "Ta", "Ta", "Ta"], "cell": [[13.2208, 0.0, 0.0], [0.0, 13.2208, 0.0], [0.0, 0.0, 13.2208]], "positions": [[-0.0, -0.0, -0.0], [1.6526, 1.6526, 1.6526], [-0.0, -0.0, 3.3052], [1.6526, 1.6526, 4.9578], [-0.0, -0.0, 6.6104], [1.6526, 1.6526, 8.263], [-0.0, -0.0, 9.9156], [1.6526, 1.6526, 11.5682], [-0.0, 3.3052, -0.0], [1.6526, 4.9578, 1.6526], [-0.0, 3.3052, 3.3052], [1.6526, 4.9578, 4.9578], [-0.0, 3.3052, 6.6104], [1.6526, 4.9578, 8.263], [-0.0, 3.3052, 9.9156], [1.6526, 4.9578, 11.5682], [-0.0, 6.6104, -0.0], [1.6526, 8.263, 1.6526], [-0.0, 6.6104, 3.3052], [1.6526, 8.263, 4.9578], [-0.0, 6.6104, 6.6104], [1.6526, 8.263, 8.263], [-0.0, 6.6104, 9.9156], [1.6526, 8.263, 11.5682], [-0.0, 9.9156, -0.0], [1.6526, 11.5682, 1.6526], [-0.0, 9.9156, 3.3052], [1.6526, 11.5682, 4.9578], [-0.0, 9.9156, 6.6104], [1.6526, 11.5682, 8.263], [-0.0, 9.9156, 9.9156], [1.6526, 11.5682, 11.5682], [3.3052, -0.0, -0.0], [4.9578, 1.6526, 1.6526], [3.3052, -0.0, 3.3052], [4.9578, 1.6526, 4.9578], [3.3052, -0.0, 6.6104], [4.9578, 1.6526, 8.263], [3.3052, -0.0, 9.9156], [4.9578, 1.6526, 11.5682], [3.3052, 3.3052, -0.0], [4.9578, 4.9578, 1.6526], [3.3052, 3.3052, 3.3052], [4.9578, 4.9578, 4.9578], [3.3052, 3.3052, 6.6104], [4.9578, 4.9578, 8.263], [3.3052, 3.3052, 9.9156], [4.9578, 4.9578, 11.5682], [3.3052, 6.6104, -0.0], [4.9578, 8.263, 1.6526], [3.3052, 6.6104, 3.3052], [4.9578, 8.263, 4.9578], [3.3052, 6.6104, 6.6104], [4.9578, 8.263, 8.263], [3.3052, 6.6104, 9.9156], [4.9578, 8.263, 11.5682], [3.3052, 9.9156, -0.0], [4.9578, 11.5682, 1.6526], [3.3052, 9.9156, 3.3052], [4.9578, 11.5682, 4.9578], [3.3052, 9.9156, 6.6104], [4.9578, 11.5682, 8.263], [3.3052, 9.9156, 9.9156], [4.9578, 11.5682, 11.5682], [6.6104, -0.0, -0.0], [8.263, 1.6526, 1.6526], [6.6104, -0.0, 3.3052], [8.263, 1.6526, 4.9578], [6.6104, -0.0, 6.6104], [8.263, 1.6526, 8.263], [6.6104, -0.0, 9.9156], [8.263, 1.6526, 11.5682], [6.6104, 3.3052, -0.0], [8.263, 4.9578, 1.6526], [6.6104, 3.3052, 3.3052], [8.263, 4.9578, 4.9578], [6.6104, 3.3052, 6.6104], [8.263, 4.9578, 8.263], [6.6104, 3.3052, 9.9156], [8.263, 4.9578, 11.5682], [6.6104, 6.6104, -0.0], [8.263, 8.263, 1.6526], [6.6104, 6.6104, 3.3052], [8.263, 8.263, 4.9578], [6.6104, 6.6104, 6.6104], [8.263, 8.263, 8.263], [6.6104, 6.6104, 9.9156], [8.263, 8.263, 11.5682], [6.6104, 9.9156, -0.0], [8.263, 11.5682, 1.6526], [6.6104, 9.9156, 3.3052], [8.263, 11.5682, 4.9578], [6.6104, 9.9156, 6.6104], [8.263, 11.5682, 8.263], [6.6104, 9.9156, 9.9156], [8.263, 11.5682, 11.5682], [9.9156, -0.0, -0.0], [11.5682, 1.6526, 1.6526], [9.9156, -0.0, 3.3052], [11.5682, 1.6526, 4.9578], [9.9156, -0.0, 6.6104], [11.5682, 1.6526, 8.263], [9.9156, -0.0, 9.9156], [11.5682, 1.6526, 11.5682], [9.9156, 3.3052, -0.0], [11.5682, 4.9578, 1.6526], [9.9156, 3.3052, 3.3052], [11.5682, 4.9578, 4.9578], [9.9156, 3.3052, 6.6104], [11.5682, 4.9578, 8.263], [9.9156, 3.3052, 9.9156], [11.5682, 4.9578, 11.5682], [9.9156, 6.6104, -0.0], [11.5682, 8.263, 1.6526], [9.9156, 6.6104, 3.3052], [11.5682, 8.263, 4.9578], [9.9156, 6.6104, 6.6104], [11.5682, 8.263, 8.263], [9.9156, 6.6104, 9.9156], [11.5682, 8.263, 11.5682], [9.9156, 9.9156, -0.0], [11.5682, 11.5682, 1.6526], [9.9156, 9.9156, 3.3052], [11.5682, 11.5682, 4.9578], [9.9156, 9.9156, 6.6104], [11.5682, 11.5682, 8.263], [9.9156, 9.9156, 9.9156], [11.5682, 11.5682, 11.5682]]}}, {"cell": "grain with one Be", "site": "in place of one Ta, 14 neighbours at 2.80–3.32 Å and the next at 4.66", "energy_from_the_grain_eV": 0.0, "k_mesh": [4, 4, 4], "energy_eV": -1263020.552651795, "stress_GPa": [[0.5408, 0.0, -0.0], [0.0, 0.5408, -0.0], [-0.0, -0.0, 0.5408]], "total_site_moment_bohr_magnetons": 0.0, "start_made_by": "relaxation in the learned potential PET-OMat", "start_angstrom": {"symbols": ["Be", "Ta", "Ta", "Ta", "Ta", "Ta", "Ta", "Ta", "Ta", "Ta", "Ta", "Ta", "Ta", "Ta", "Ta", "Ta", "Ta", "Ta", "Ta", "Ta", "Ta", "Ta", "Ta", "Ta", "Ta", "Ta", "Ta", "Ta", "Ta", "Ta", "Ta", "Ta", "Ta", "Ta", "Ta", "Ta", "Ta", "Ta", "Ta", "Ta", "Ta", "Ta", "Ta", "Ta", "Ta", "Ta", "Ta", "Ta", "Ta", "Ta", "Ta", "Ta", "Ta", "Ta", "Ta", "Ta", "Ta", "Ta", "Ta", "Ta", "Ta", "Ta", "Ta", "Ta", "Ta", "Ta", "Ta", "Ta", "Ta", "Ta", "Ta", "Ta", "Ta", "Ta", "Ta", "Ta", "Ta", "Ta", "Ta", "Ta", "Ta", "Ta", "Ta", "Ta", "Ta", "Ta", "Ta", "Ta", "Ta", "Ta", "Ta", "Ta", "Ta", "Ta", "Ta", "Ta", "Ta", "Ta", "Ta", "Ta", "Ta", "Ta", "Ta", "Ta", "Ta", "Ta", "Ta", "Ta", "Ta", "Ta", "Ta", "Ta", "Ta", "Ta", "Ta", "Ta", "Ta", "Ta", "Ta", "Ta", "Ta", "Ta", "Ta", "Ta", "Ta", "Ta", "Ta", "Ta"], "cell": [[13.2208, 0.0, 0.0], [0.0, 13.2208, 0.0], [0.0, 0.0, 13.2208]], "positions": [[0.000457, 0.001355, 0.004553], [1.616826, 1.617724, 1.620921], [0.000457, 0.001355, 3.321689], [1.651487, 1.652386, 4.943199], [0.000457, 0.001355, 6.614953], [1.651487, 1.652386, 8.286707], [0.000457, 0.001355, 9.908216], [1.616826, 1.617724, 11.608984], [0.000457, 3.318492, 0.004553], [1.651487, 4.940002, 1.655583], [0.000457, 3.298412, 3.301609], [1.652975, 4.959601, 4.962798], [0.000457, 3.297926, 6.614953], [1.652975, 4.959601, 8.267107], [0.000457, 3.298412, 9.928296], [1.651487, 4.940002, 11.574323], [0.000457, 6.611755, 0.004553], [1.651487, 8.283509, 1.655583], [0.000457, 6.611755, 3.301123], [1.652975, 8.26391, 4.962798], [0.000457, 6.611755, 6.614953], [1.652975, 8.26391, 8.267107], [0.000457, 6.611755, 9.928782], [1.651487, 8.283509, 11.574323], [0.000457, 9.905019, 0.004553], [1.616826, 11.605787, 1.620921], [0.000457, 9.925099, 3.301609], [1.651487, 11.571125, 4.943199], [0.000457, 9.925585, 6.614953], [1.651487, 11.571125, 8.286707], [0.000457, 9.925099, 9.928296], [1.616826, 11.605787, 11.608984], [3.317594, 0.001355, 0.004553], [4.939103, 1.652386, 1.655583], [3.297514, 0.001355, 3.301609], [4.958703, 1.653873, 4.962798], [3.297028, 0.001355, 6.614953], [4.958703, 1.653873, 8.267107], [3.297514, 0.001355, 9.928296], [4.939103, 1.652386, 11.574323], [3.297514, 3.298412, 0.004553], [4.958703, 4.959601, 1.657071], [3.301415, 3.302313, 3.30551], [4.956449, 4.957348, 4.960545], [3.299908, 3.300806, 6.614953], [4.956449, 4.957348, 8.269361], [3.301415, 3.302313, 9.924395], [4.958703, 4.959601, 11.572835], [3.297028, 6.611755, 0.004553], [4.958703, 8.26391, 1.657071], [3.299908, 6.611755, 3.304004], [4.956449, 8.266163, 4.960545], [3.308413, 6.611755, 6.614953], [4.956449, 8.266163, 8.269361], [3.299908, 6.611755, 9.925902], [4.958703, 8.26391, 11.572835], [3.297514, 9.925099, 0.004553], [4.939103, 11.571125, 1.655583], [3.301415, 9.921198, 3.30551], [4.958703, 11.569638, 4.962798], [3.299908, 9.922705, 6.614953], [4.958703, 11.569638, 8.267107], [3.301415, 9.921198, 9.924395], [4.939103, 11.571125, 11.574323], [6.610857, 0.001355, 0.004553], [8.282611, 1.652386, 1.655583], [6.610857, 0.001355, 3.301123], [8.263012, 1.653873, 4.962798], [6.610857, 0.001355, 6.614953], [8.263012, 1.653873, 8.267107], [6.610857, 0.001355, 9.928782], [8.282611, 1.652386, 11.574323], [6.610857, 3.297926, 0.004553], [8.263012, 4.959601, 1.657071], [6.610857, 3.300806, 3.304004], [8.265265, 4.957348, 4.960545], [6.610857, 3.309311, 6.614953], [8.265265, 4.957348, 8.269361], [6.610857, 3.300806, 9.925902], [8.263012, 4.959601, 11.572835], [6.610857, 6.611755, 0.004553], [8.263012, 8.26391, 1.657071], [6.610857, 6.611755, 3.312508], [8.265265, 8.266163, 4.960545], [6.610857, 6.611755, 6.614953], [8.265265, 8.266163, 8.269361], [6.610857, 6.611755, 9.917397], [8.263012, 8.26391, 11.572835], [6.610857, 9.925585, 0.004553], [8.282611, 11.571125, 1.655583], [6.610857, 9.922705, 3.304004], [8.263012, 11.569638, 4.962798], [6.610857, 9.9142, 6.614953], [8.263012, 11.569638, 8.267107], [6.610857, 9.922705, 9.925902], [8.282611, 11.571125, 11.574323], [9.904121, 0.001355, 0.004553], [11.604889, 1.617724, 1.620921], [9.924201, 0.001355, 3.301609], [11.570227, 1.652386, 4.943199], [9.924687, 0.001355, 6.614953], [11.570227, 1.652386, 8.286707], [9.924201, 0.001355, 9.928296], [11.604889, 1.617724, 11.608984], [9.924201, 3.298412, 0.004553], [11.570227, 4.940002, 1.655583], [9.9203, 3.302313, 3.30551], [11.568739, 4.959601, 4.962798], [9.921806, 3.300806, 6.614953], [11.568739, 4.959601, 8.267107], [9.9203, 3.302313, 9.924395], [11.570227, 4.940002, 11.574323], [9.924687, 6.611755, 0.004553], [11.570227, 8.283509, 1.655583], [9.921806, 6.611755, 3.304004], [11.568739, 8.26391, 4.962798], [9.913302, 6.611755, 6.614953], [11.568739, 8.26391, 8.267107], [9.921806, 6.611755, 9.925902], [11.570227, 8.283509, 11.574323], [9.924201, 9.925099, 0.004553], [11.604889, 11.605787, 1.620921], [9.9203, 9.921198, 3.30551], [11.570227, 11.571125, 4.943199], [9.921806, 9.922705, 6.614953], [11.570227, 11.571125, 8.286707], [9.9203, 9.921198, 9.924395], [11.604889, 11.605787, 11.608984]]}, "relaxed_by_dft_angstrom": {"symbols": ["Be", "Ta", "Ta", "Ta", "Ta", "Ta", "Ta", "Ta", "Ta", "Ta", "Ta", "Ta", "Ta", "Ta", "Ta", "Ta", "Ta", "Ta", "Ta", "Ta", "Ta", "Ta", "Ta", "Ta", "Ta", "Ta", "Ta", "Ta", "Ta", "Ta", "Ta", "Ta", "Ta", "Ta", "Ta", "Ta", "Ta", "Ta", "Ta", "Ta", "Ta", "Ta", "Ta", "Ta", "Ta", "Ta", "Ta", "Ta", "Ta", "Ta", "Ta", "Ta", "Ta", "Ta", "Ta", "Ta", "Ta", "Ta", "Ta", "Ta", "Ta", "Ta", "Ta", "Ta", "Ta", "Ta", "Ta", "Ta", "Ta", "Ta", "Ta", "Ta", "Ta", "Ta", "Ta", "Ta", "Ta", "Ta", "Ta", "Ta", "Ta", "Ta", "Ta", "Ta", "Ta", "Ta", "Ta", "Ta", "Ta", "Ta", "Ta", "Ta", "Ta", "Ta", "Ta", "Ta", "Ta", "Ta", "Ta", "Ta", "Ta", "Ta", "Ta", "Ta", "Ta", "Ta", "Ta", "Ta", "Ta", "Ta", "Ta", "Ta", "Ta", "Ta", "Ta", "Ta", "Ta", "Ta", "Ta", "Ta", "Ta", "Ta", "Ta", "Ta", "Ta", "Ta", "Ta", "Ta"], "cell": [[13.2208, 0.0, 0.0], [0.0, 13.2208, 0.0], [0.0, 0.0, 13.2208]], "positions": [[0.000457, 0.001355, 0.004553], [1.617248, 1.618146, 1.621344], [0.000457, 0.001355, 3.327726], [1.652555, 1.653453, 4.94618], [0.000457, 0.001355, 6.614953], [1.652555, 1.653453, 8.283725], [0.000457, 0.001355, 9.90218], [1.617248, 1.618146, 11.608562], [0.000457, 3.324529, 0.004553], [1.652555, 4.942983, 1.656651], [0.000457, 3.296306, 3.299504], [1.651043, 4.956662, 4.95986], [0.000457, 3.298739, 6.614953], [1.651043, 4.956662, 8.270046], [0.000457, 3.296306, 9.930402], [1.652555, 4.942983, 11.573255], [0.000457, 6.611755, 0.004553], [1.652555, 8.280528, 1.656651], [0.000457, 6.611755, 3.301937], [1.651043, 8.266848, 4.95986], [0.000457, 6.611755, 6.614953], [1.651043, 8.266848, 8.270046], [0.000457, 6.611755, 9.927969], [1.652555, 8.280528, 11.573255], [0.000457, 9.898982, 0.004553], [1.617248, 11.605364, 1.621344], [0.000457, 9.927204, 3.299504], [1.652555, 11.570057, 4.94618], [0.000457, 9.924771, 6.614953], [1.652555, 11.570057, 8.283725], [0.000457, 9.927204, 9.930402], [1.617248, 11.605364, 11.608562], [3.32363, 0.001355, 0.004553], [4.942085, 1.653453, 1.656651], [3.295408, 0.001355, 3.299504], [4.955764, 1.651941, 4.95986], [3.297841, 0.001355, 6.614953], [4.955764, 1.651941, 8.270046], [3.295408, 0.001355, 9.930402], [4.942085, 1.653453, 11.573255], [3.295408, 3.296306, 0.004553], [4.955764, 4.956662, 1.655138], [3.296789, 3.297687, 3.300884], [4.957245, 4.958143, 4.96134], [3.297924, 3.298822, 6.614953], [4.957245, 4.958143, 8.268565], [3.296789, 3.297687, 9.929021], [4.955764, 4.956662, 11.574767], [3.297841, 6.611755, 0.004553], [4.955764, 8.266848, 1.655138], [3.297924, 6.611755, 3.302019], [4.957245, 8.265368, 4.96134], [3.308896, 6.611755, 6.614953], [4.957245, 8.265368, 8.268565], [3.297924, 6.611755, 9.927886], [4.955764, 8.266848, 11.574767], [3.295408, 9.927204, 0.004553], [4.942085, 11.570057, 1.656651], [3.296789, 9.925824, 3.300884], [4.955764, 11.57157, 4.95986], [3.297924, 9.924689, 6.614953], [4.955764, 11.57157, 8.270046], [3.296789, 9.925824, 9.929021], [4.942085, 11.570057, 11.573255], [6.610857, 0.001355, 0.004553], [8.27963, 1.653453, 1.656651], [6.610857, 0.001355, 3.301937], [8.26595, 1.651941, 4.95986], [6.610857, 0.001355, 6.614953], [8.26595, 1.651941, 8.270046], [6.610857, 0.001355, 9.927969], [8.27963, 1.653453, 11.573255], [6.610857, 3.298739, 0.004553], [8.26595, 4.956662, 1.655138], [6.610857, 3.298822, 3.302019], [8.26447, 4.958143, 4.96134], [6.610857, 3.309794, 6.614953], [8.26447, 4.958143, 8.268565], [6.610857, 3.298822, 9.927886], [8.26595, 4.956662, 11.574767], [6.610857, 6.611755, 0.004553], [8.26595, 8.266848, 1.655138], [6.610857, 6.611755, 3.312992], [8.26447, 8.265368, 4.96134], [6.610857, 6.611755, 6.614953], [8.26447, 8.265368, 8.268565], [6.610857, 6.611755, 9.916914], [8.26595, 8.266848, 11.574767], [6.610857, 9.924771, 0.004553], [8.27963, 11.570057, 1.656651], [6.610857, 9.924689, 3.302019], [8.26595, 11.57157, 4.95986], [6.610857, 9.913716, 6.614953], [8.26595, 11.57157, 8.270046], [6.610857, 9.924689, 9.927886], [8.27963, 11.570057, 11.573255], [9.898084, 0.001355, 0.004553], [11.604466, 1.618146, 1.621344], [9.926306, 0.001355, 3.299504], [11.569159, 1.653453, 4.94618], [9.923873, 0.001355, 6.614953], [11.569159, 1.653453, 8.283725], [9.926306, 0.001355, 9.930402], [11.604466, 1.618146, 11.608562], [9.926306, 3.296306, 0.004553], [11.569159, 4.942983, 1.656651], [9.924926, 3.297687, 3.300884], [11.570672, 4.956662, 4.95986], [9.923791, 3.298822, 6.614953], [11.570672, 4.956662, 8.270046], [9.924926, 3.297687, 9.929021], [11.569159, 4.942983, 11.573255], [9.923873, 6.611755, 0.004553], [11.569159, 8.280528, 1.656651], [9.923791, 6.611755, 3.302019], [11.570672, 8.266848, 4.95986], [9.912818, 6.611755, 6.614953], [11.570672, 8.266848, 8.270046], [9.923791, 6.611755, 9.927886], [11.569159, 8.280528, 11.573255], [9.926306, 9.927204, 0.004553], [11.604466, 11.605364, 1.621344], [9.924926, 9.925824, 3.300884], [11.569159, 11.570057, 4.94618], [9.923791, 9.924689, 6.614953], [11.569159, 11.570057, 8.283725], [9.924926, 9.925824, 9.929021], [11.604466, 11.605364, 11.608562]]}}, {"cell": "clean Σ11(332) tilt boundary", "k_mesh": [4, 6, 1], "energy_eV": -795537.3763485311, "stress_GPa": [[-1.1712, 0.0, -0.0], [0.0, -0.2354, -0.0], [-0.0, -0.0, 0.5971]], "total_site_moment_bohr_magnetons": 0.0, "start_made_by": "relaxation in the learned potential PET-OMat", "start_angstrom": {"symbols": ["Ta", "Ta", "Ta", "Ta", "Ta", "Ta", "Ta", "Ta", "Ta", "Ta", "Ta", "Ta", "Ta", "Ta", "Ta", "Ta", "Ta", "Ta", "Ta", "Ta", "Ta", "Ta", "Ta", "Ta", "Ta", "Ta", "Ta", "Ta", "Ta", "Ta", "Ta", "Ta", "Ta", "Ta", "Ta", "Ta", "Ta", "Ta", "Ta", "Ta", "Ta", "Ta", "Ta", "Ta", "Ta", "Ta", "Ta", "Ta", "Ta", "Ta", "Ta", "Ta", "Ta", "Ta", "Ta", "Ta", "Ta", "Ta", "Ta", "Ta", "Ta", "Ta", "Ta", "Ta", "Ta", "Ta", "Ta", "Ta", "Ta", "Ta", "Ta", "Ta", "Ta", "Ta", "Ta", "Ta", "Ta", "Ta", "Ta", "Ta"], "cell": [[9.348517, -0.0, 0.0], [0.0, 5.481054, 0.0], [0.0, 0.0, 28.438871]], "positions": [[5.85317, 3.288017, 21.998238], [8.190299, 1.697845, 22.157247], [5.85317, 0.303761, 23.309575], [8.190299, 4.204985, 23.75922], [5.85317, 2.772866, 24.645534], [8.190299, 1.244891, 25.220324], [5.85317, 5.255271, 26.006333], [8.190299, 3.755041, 26.669525], [5.85317, 2.259734, 27.398179], [8.190299, 0.774273, 28.089296], [1.178911, 4.753083, 0.368578], [3.51604, 3.267622, 1.059695], [1.178911, 1.772315, 1.788349], [3.51604, 0.272085, 2.45154], [1.178911, 4.282465, 3.23755], [3.51604, 2.75449, 3.81234], [1.178911, 1.322371, 4.698653], [3.51604, 5.223596, 5.148298], [1.178911, 3.829511, 6.300626], [3.51604, 2.239339, 6.459635], [5.85317, 0.54749, 20.679071], [3.51604, 4.438372, 20.520062], [5.85317, 3.044288, 19.367734], [3.51604, 1.464458, 18.918089], [5.85317, 0.032339, 18.031776], [3.51604, 3.985418, 17.456985], [5.85317, 2.514744, 16.670976], [3.51604, 1.014514, 16.007784], [5.85317, 5.000261, 15.27913], [3.51604, 3.5148, 14.588013], [5.85317, 2.012556, 13.86986], [3.51604, 0.527095, 13.178743], [5.85317, 4.512842, 12.450089], [3.51604, 3.012612, 11.786898], [5.85317, 1.541938, 11.000888], [3.51604, 5.495017, 10.426098], [5.85317, 4.062898, 9.539785], [3.51604, 2.483068, 9.09014], [5.85317, 1.088984, 7.937812], [3.51604, 4.979866, 7.778803], [1.178911, 3.288017, 21.998238], [3.51604, 1.697845, 22.157247], [1.178911, 0.303761, 23.309575], [3.51604, 4.204985, 23.75922], [1.178911, 2.772866, 24.645534], [3.51604, 1.244891, 25.220324], [1.178911, 5.255271, 26.006333], [3.51604, 3.755041, 26.669525], [1.178911, 2.259734, 27.398179], [3.51604, 0.774273, 28.089296], [5.85317, 4.753083, 0.368578], [8.190299, 3.267622, 1.059695], [5.85317, 1.772315, 1.788349], [8.190299, 0.272085, 2.45154], [5.85317, 4.282465, 3.23755], [8.190299, 2.75449, 3.81234], [5.85317, 1.322371, 4.698653], [8.190299, 5.223596, 5.148298], [5.85317, 3.829511, 6.300626], [8.190299, 2.239339, 6.459635], [1.178911, 0.54749, 20.679071], [8.190299, 4.438372, 20.520062], [1.178911, 3.044288, 19.367734], [8.190299, 1.464458, 18.918089], [1.178911, 0.032339, 18.031776], [8.190299, 3.985418, 17.456985], [1.178911, 2.514744, 16.670976], [8.190299, 1.014514, 16.007784], [1.178911, 5.000261, 15.27913], [8.190299, 3.5148, 14.588013], [1.178911, 2.012556, 13.86986], [8.190299, 0.527095, 13.178743], [1.178911, 4.512842, 12.450089], [8.190299, 3.012612, 11.786898], [1.178911, 1.541938, 11.000888], [8.190299, 5.495017, 10.426098], [1.178911, 4.062898, 9.539785], [8.190299, 2.483068, 9.09014], [1.178911, 1.088984, 7.937812], [8.190299, 4.979866, 7.778803]]}, "relaxed_by_dft_angstrom": {"symbols": ["Ta", "Ta", "Ta", "Ta", "Ta", "Ta", "Ta", "Ta", "Ta", "Ta", "Ta", "Ta", "Ta", "Ta", "Ta", "Ta", "Ta", "Ta", "Ta", "Ta", "Ta", "Ta", "Ta", "Ta", "Ta", "Ta", "Ta", "Ta", "Ta", "Ta", "Ta", "Ta", "Ta", "Ta", "Ta", "Ta", "Ta", "Ta", "Ta", "Ta", "Ta", "Ta", "Ta", "Ta", "Ta", "Ta", "Ta", "Ta", "Ta", "Ta", "Ta", "Ta", "Ta", "Ta", "Ta", "Ta", "Ta", "Ta", "Ta", "Ta", "Ta", "Ta", "Ta", "Ta", "Ta", "Ta", "Ta", "Ta", "Ta", "Ta", "Ta", "Ta", "Ta", "Ta", "Ta", "Ta", "Ta", "Ta", "Ta", "Ta"], "cell": [[9.348517, 0.0, 0.0], [0.0, 5.481054, 0.0], [0.0, 0.0, 28.438871]], "positions": [[5.85317, 3.276907, 22.007312], [8.190299, 1.690925, 22.125969], [5.85317, 0.286751, 23.280063], [8.190299, 4.209502, 23.778379], [5.85317, 2.76092, 24.634595], [8.190299, 1.24872, 25.24678], [5.85317, 5.25203, 25.992654], [8.190299, 3.761861, 26.69059], [5.85317, 2.259478, 27.392755], [8.190299, 0.776285, 28.102519], [1.178911, 4.751072, 0.355355], [3.51604, 3.267878, 1.065118], [1.178911, 1.765496, 1.767283], [3.51604, 0.275326, 2.46522], [1.178911, 4.278636, 3.211094], [3.51604, 2.766436, 3.823278], [1.178911, 1.317854, 4.679494], [3.51604, 5.240605, 5.17781], [1.178911, 3.836431, 6.331905], [3.51604, 2.250449, 6.450561], [5.85317, 0.53638, 20.669997], [3.51604, 4.431452, 20.55134], [5.85317, 3.027278, 19.397246], [3.51604, 1.468975, 18.89893], [5.85317, 0.020393, 18.042714], [3.51604, 3.989247, 17.430529], [5.85317, 2.511503, 16.684655], [3.51604, 1.021334, 15.986719], [5.85317, 5.000005, 15.284554], [3.51604, 3.516812, 14.57479], [5.85317, 2.010545, 13.883083], [3.51604, 0.527351, 13.17332], [5.85317, 4.506023, 12.471155], [3.51604, 3.015853, 11.773218], [5.85317, 1.538109, 11.027344], [3.51604, 5.506963, 10.41516], [5.85317, 4.058381, 9.558944], [3.51604, 2.500078, 9.060628], [5.85317, 1.095904, 7.906533], [3.51604, 4.990976, 7.787877], [1.178911, 3.276907, 22.007312], [3.51604, 1.690925, 22.125969], [1.178911, 0.286751, 23.280063], [3.51604, 4.209502, 23.778379], [1.178911, 2.76092, 24.634595], [3.51604, 1.24872, 25.24678], [1.178911, 5.25203, 25.992654], [3.51604, 3.761861, 26.69059], [1.178911, 2.259478, 27.392755], [3.51604, 0.776285, 28.102519], [5.85317, 4.751072, 0.355355], [8.190299, 3.267878, 1.065118], [5.85317, 1.765496, 1.767283], [8.190299, 0.275326, 2.46522], [5.85317, 4.278636, 3.211094], [8.190299, 2.766436, 3.823278], [5.85317, 1.317854, 4.679494], [8.190299, 5.240605, 5.17781], [5.85317, 3.836431, 6.331905], [8.190299, 2.250449, 6.450561], [1.178911, 0.53638, 20.669997], [8.190299, 4.431452, 20.55134], [1.178911, 3.027278, 19.397246], [8.190299, 1.468975, 18.89893], [1.178911, 0.020393, 18.042714], [8.190299, 3.989247, 17.430529], [1.178911, 2.511503, 16.684655], [8.190299, 1.021334, 15.986719], [1.178911, 5.000005, 15.284554], [8.190299, 3.516812, 14.57479], [1.178911, 2.010545, 13.883083], [8.190299, 0.527351, 13.17332], [1.178911, 4.506023, 12.471155], [8.190299, 3.015853, 11.773218], [1.178911, 1.538109, 11.027344], [8.190299, 5.506963, 10.41516], [1.178911, 4.058381, 9.558944], [8.190299, 2.500078, 9.060628], [1.178911, 1.095904, 7.906533], [8.190299, 4.990976, 7.787877]]}}, {"cell": "Σ11(332) tilt boundary with one Be", "site": "in place of one Ta, with the grains slid, 12 neighbours at 2.55–3.33 Å and the next at 4.34", "energy_from_the_grain_eV": -1.39, "k_mesh": [4, 6, 1], "energy_eV": -785686.8152732201, "stress_GPa": [[0.1863, -0.0, -0.0], [-0.0, 0.8949, -0.2569], [-0.0, -0.2569, 2.1422]], "total_site_moment_bohr_magnetons": 0.0, "start_made_by": "relaxation in the learned potential PET-OMat", "start_angstrom": {"symbols": ["Ta", "Ta", "Ta", "Ta", "Ta", "Ta", "Ta", "Ta", "Ta", "Ta", "Ta", "Ta", "Ta", "Ta", "Ta", "Ta", "Ta", "Ta", "Ta", "Ta", "Ta", "Ta", "Ta", "Ta", "Ta", "Ta", "Ta", "Ta", "Ta", "Ta", "Ta", "Ta", "Ta", "Ta", "Ta", "Ta", "Ta", "Ta", "Ta", "Ta", "Ta", "Ta", "Ta", "Ta", "Be", "Ta", "Ta", "Ta", "Ta", "Ta", "Ta", "Ta", "Ta", "Ta", "Ta", "Ta", "Ta", "Ta", "Ta", "Ta", "Ta", "Ta", "Ta", "Ta", "Ta", "Ta", "Ta", "Ta", "Ta", "Ta", "Ta", "Ta", "Ta", "Ta", "Ta", "Ta", "Ta", "Ta", "Ta", "Ta"], "cell": [[9.348517, 0.0, 0.0], [0.0, 5.481054, 0.0], [0.0, 0.0, 28.438871]], "positions": [[5.856868, 2.972896, 22.275364], [8.219579, 1.41108, 21.775376], [5.856868, 0.461322, 23.535956], [8.236577, 4.37738, 23.40153], [5.856868, 3.237491, 24.863731], [8.302045, 1.774766, 24.947453], [5.856868, 5.841677, 26.146448], [8.235244, 4.275712, 26.51806], [5.856868, 2.851977, 27.478771], [8.219654, 1.312947, 28.010373], [1.18261, 5.318039, 0.372801], [3.506775, 3.806255, 1.023497], [1.18261, 2.321017, 1.751249], [3.51734, 0.835121, 2.472609], [1.18261, 4.804061, 3.157927], [3.519645, 3.33773, 3.887682], [1.18261, 1.821296, 4.582428], [3.519049, 5.82712, 5.311901], [1.18261, 4.338237, 6.086056], [3.519903, 2.821455, 6.646089], [5.856868, -0.042914, 20.916407], [3.502507, 3.912937, 20.379306], [5.856868, 2.436882, 19.591659], [3.513261, 0.959105, 18.875569], [5.856868, -0.550595, 18.175367], [3.5172, 3.460532, 17.445509], [5.856868, 1.95222, 16.76422], [3.517482, 0.478293, 16.03548], [5.856868, 4.460268, 15.328645], [3.518649, 2.961975, 14.649842], [5.856868, 1.493605, 13.877325], [3.518867, -0.038816, 13.294482], [5.856868, 4.011685, 12.405919], [3.519267, 2.434231, 11.951071], [5.856868, 1.059666, 10.774388], [3.519674, 4.962809, 10.637903], [5.856868, 3.868512, 9.107371], [3.519832, 2.295813, 9.295904], [5.856868, 1.378903, 7.485485], [3.519589, 5.289715, 8.012956], [1.18261, 2.965492, 22.387068], [3.494157, 1.41108, 21.775376], [1.18261, 0.450807, 23.557153], [3.47716, 4.37738, 23.40153], [1.18261, 3.448288, 24.891853], [3.411692, 1.774766, 24.947453], [1.18261, 5.833139, 26.169997], [3.478493, 4.275712, 26.51806], [1.18261, 2.862026, 27.409369], [3.494083, 1.312947, 28.010373], [5.856868, 5.323857, 0.377306], [8.206961, 3.806255, 1.023497], [5.856868, 2.319746, 1.752909], [8.196397, 0.835121, 2.472609], [5.856868, 4.810717, 3.155], [8.194092, 3.33773, 3.887682], [5.856868, 1.821537, 4.585386], [8.194687, 5.82712, 5.311901], [5.856868, 4.339747, 6.083807], [8.193834, 2.821455, 6.646089], [1.18261, -0.058461, 20.953132], [8.21123, 3.912937, 20.379306], [1.18261, 2.435444, 19.615279], [8.200476, 0.959105, 18.875569], [1.18261, -0.559794, 18.185679], [8.196537, 3.460532, 17.445509], [1.18261, 1.950197, 16.773999], [8.196255, 0.478293, 16.03548], [1.18261, 4.457838, 15.330258], [8.195088, 2.961975, 14.649842], [1.18261, 1.492649, 13.880157], [8.194869, -0.038816, 13.294482], [1.18261, 4.010932, 12.407053], [8.194469, 2.434231, 11.951071], [1.18261, 1.059255, 10.775176], [8.194063, 4.962809, 10.637903], [1.18261, 3.867647, 9.108858], [8.193905, 2.295813, 9.295904], [1.18261, 1.378746, 7.484539], [8.194148, 5.289715, 8.012956]]}, "relaxed_by_dft_angstrom": {"symbols": ["Ta", "Ta", "Ta", "Ta", "Ta", "Ta", "Ta", "Ta", "Ta", "Ta", "Ta", "Ta", "Ta", "Ta", "Ta", "Ta", "Ta", "Ta", "Ta", "Ta", "Ta", "Ta", "Ta", "Ta", "Ta", "Ta", "Ta", "Ta", "Ta", "Ta", "Ta", "Ta", "Ta", "Ta", "Ta", "Ta", "Ta", "Ta", "Ta", "Ta", "Ta", "Ta", "Ta", "Ta", "Be", "Ta", "Ta", "Ta", "Ta", "Ta", "Ta", "Ta", "Ta", "Ta", "Ta", "Ta", "Ta", "Ta", "Ta", "Ta", "Ta", "Ta", "Ta", "Ta", "Ta", "Ta", "Ta", "Ta", "Ta", "Ta", "Ta", "Ta", "Ta", "Ta", "Ta", "Ta", "Ta", "Ta", "Ta", "Ta"], "cell": [[9.348517, 0.0, 0.0], [0.0, 5.481054, 0.0], [0.0, 0.0, 28.438871]], "positions": [[5.856868, 2.962625, 22.269717], [8.219526, 1.427217, 21.798525], [5.856868, 0.405554, 23.567294], [8.251054, 4.350621, 23.380094], [5.856868, 3.147405, 24.86053], [8.325032, 1.747181, 24.925112], [5.856868, 5.803129, 26.153312], [8.241785, 4.271462, 26.491917], [5.856868, 2.8477, 27.462655], [8.218862, 1.3243, 28.012789], [1.18261, 5.315795, 0.376036], [3.510357, 3.819048, 1.029634], [1.18261, 2.328417, 1.766647], [3.517317, 0.841448, 2.467865], [1.18261, 4.810424, 3.172371], [3.519112, 3.324452, 3.876012], [1.18261, 1.816427, 4.587074], [3.518293, 5.807509, 5.287095], [1.18261, 4.322315, 6.035629], [3.521455, 2.809338, 6.6577], [5.856868, -0.024974, 20.934996], [3.506626, 3.930893, 20.333708], [5.856868, 2.458856, 19.568559], [3.51198, 0.963064, 18.883772], [5.856868, -0.536861, 18.174148], [3.514203, 3.457867, 17.467663], [5.856868, 1.957823, 16.76718], [3.515954, 0.476857, 16.053077], [5.856868, 4.460631, 15.349929], [3.519593, 2.97537, 14.648965], [5.856868, 1.505012, 13.901153], [3.519334, -0.007461, 13.280855], [5.856868, 4.035393, 12.413629], [3.519552, 2.473735, 11.930369], [5.856868, 1.086561, 10.751091], [3.520304, 4.981974, 10.639358], [5.856868, 3.862093, 9.14087], [3.519176, 2.271288, 9.305258], [5.856868, 1.358358, 7.497246], [3.52134, 5.278589, 8.017485], [1.18261, 2.964065, 22.405252], [3.494211, 1.427217, 21.798525], [1.18261, 0.450125, 23.595321], [3.462683, 4.350621, 23.380094], [1.18261, 3.433543, 24.907103], [3.388704, 1.747181, 24.925112], [1.18261, 5.833114, 26.181211], [3.471952, 4.271462, 26.491917], [1.18261, 2.860557, 27.405457], [3.494875, 1.3243, 28.012789], [5.856868, 5.333186, 0.378713], [8.20338, 3.819048, 1.029634], [5.856868, 2.333583, 1.758969], [8.19642, 0.841448, 2.467865], [5.856868, 4.813671, 3.163999], [8.194625, 3.324452, 3.876012], [5.856868, 1.819424, 4.57883], [8.195444, 5.807509, 5.287095], [5.856868, 4.322937, 6.023729], [8.192282, 2.809338, 6.6577], [1.18261, -0.059822, 20.983114], [8.207111, 3.930893, 20.333708], [1.18261, 2.448559, 19.59525], [8.201757, 0.963064, 18.883772], [1.18261, -0.544938, 18.189655], [8.199533, 3.457867, 17.467663], [1.18261, 1.948581, 16.76757], [8.197783, 0.476857, 16.053077], [1.18261, 4.45747, 15.344427], [8.194144, 2.97537, 14.648965], [1.18261, 1.506285, 13.900477], [8.194402, -0.007461, 13.280855], [1.18261, 4.035773, 12.410346], [8.194184, 2.473735, 11.930369], [1.18261, 1.086299, 10.752593], [8.193433, 4.981974, 10.639358], [1.18261, 3.863219, 9.142688], [8.19456, 2.271288, 9.305258], [1.18261, 1.360561, 7.497406], [8.192396, 5.278589, 8.017485]]}}, {"cell": "Σ11(332) tilt boundary with one Be", "site": "interstitial, with like sites only 3.03 Å apart, 10 neighbours at 2.37–3.10 Å and the next at 3.75", "energy_from_the_grain_eV": -1.082, "k_mesh": [4, 6, 1], "energy_eV": -795630.6955674869, "stress_GPa": [[-1.3044, -0.0, -0.0], [-0.0, -0.993, 0.376], [-0.0, 0.376, -2.4858]], "total_site_moment_bohr_magnetons": 0.0, "start_made_by": "relaxation in the learned potential PET-OMat", "start_angstrom": {"symbols": ["Ta", "Ta", "Ta", "Ta", "Ta", "Ta", "Ta", "Ta", "Ta", "Ta", "Ta", "Ta", "Ta", "Ta", "Ta", "Ta", "Ta", "Ta", "Ta", "Ta", "Ta", "Ta", "Ta", "Ta", "Ta", "Ta", "Ta", "Ta", "Ta", "Ta", "Ta", "Ta", "Ta", "Ta", "Ta", "Ta", "Ta", "Ta", "Ta", "Ta", "Ta", "Ta", "Ta", "Ta", "Ta", "Ta", "Ta", "Ta", "Ta", "Ta", "Ta", "Ta", "Ta", "Ta", "Ta", "Ta", "Ta", "Ta", "Ta", "Ta", "Ta", "Ta", "Ta", "Ta", "Ta", "Ta", "Ta", "Ta", "Ta", "Ta", "Ta", "Ta", "Ta", "Ta", "Ta", "Ta", "Ta", "Ta", "Ta", "Ta", "Be"], "cell": [[9.348517, 0.0, 0.0], [0.0, 5.481054, 0.0], [0.0, 0.0, 28.438871]], "positions": [[5.850705, 3.126375, 21.917243], [8.188429, 1.550456, 22.279002], [5.850705, 0.109233, 23.201309], [8.191142, 4.084219, 23.792506], [5.850705, 2.601495, 24.555121], [8.194403, 1.118737, 25.238154], [5.850705, 5.099239, 25.926577], [8.199861, 3.624985, 26.645956], [5.850705, 2.118727, 27.305893], [8.2122, 0.635374, 28.041513], [1.176446, 4.629747, 0.319182], [3.474735, 3.138924, 0.992557], [1.176446, 1.636035, 1.743589], [3.485144, 0.145243, 2.406542], [1.176446, 4.1544, 3.199982], [3.479759, 2.652134, 3.773004], [1.176446, 1.186483, 4.668661], [3.522982, 5.102118, 5.173346], [1.176446, 3.714651, 6.44376], [3.592309, 2.100425, 6.480399], [5.850705, 0.596157, 20.609361], [3.513034, 4.496142, 20.725959], [5.850705, 3.258405, 19.333697], [3.512967, 1.691005, 19.063535], [5.850705, 0.259242, 18.019414], [3.510808, 4.188552, 17.504409], [5.850705, 2.730983, 16.690618], [3.508458, 1.22321, 16.065701], [5.850705, 5.213241, 15.334578], [3.499336, 3.72012, 14.646525], [5.850705, 2.212097, 13.964929], [3.485381, 0.726264, 13.245548], [5.850705, 4.704317, 12.602772], [3.497991, 3.225191, 11.862974], [5.850705, 1.724742, 11.246339], [3.492505, 5.689533, 10.458098], [5.850705, 4.290483, 9.83164], [3.321344, 2.63473, 9.127315], [5.850705, 1.813711, 8.440749], [3.904117, 4.968016, 7.813338], [1.176446, 3.130541, 21.921657], [3.51298, 1.550456, 22.279002], [1.176446, 0.116049, 23.205301], [3.510268, 4.084219, 23.792506], [1.176446, 2.608669, 24.565231], [3.507007, 1.118737, 25.238154], [1.176446, 5.110108, 25.941748], [3.501549, 3.624985, 26.645956], [1.176446, 2.130788, 27.348749], [3.489209, 0.635374, 28.041513], [5.850705, 4.608251, 0.244896], [8.226675, 3.138924, 0.992557], [5.850705, 1.633634, 1.560706], [8.216265, 0.145243, 2.406542], [5.850705, 4.097322, 2.996914], [8.221651, 2.652134, 3.773004], [5.850705, 1.182665, 4.166745], [8.178428, 5.102118, 5.173346], [5.850705, 3.563181, 5.867991], [8.109101, 2.100425, 6.480399], [1.176446, 0.59881, 20.612098], [8.188376, 4.496142, 20.725959], [1.176446, 3.260431, 19.335137], [8.188443, 1.691005, 19.063535], [1.176446, 0.263503, 18.020873], [8.190601, 4.188552, 17.504409], [1.176446, 2.735487, 16.687069], [8.192951, 1.22321, 16.065701], [1.176446, 5.221367, 15.322257], [8.202074, 3.72012, 14.646525], [1.176446, 2.218681, 13.936221], [8.216029, 0.726264, 13.245548], [1.176446, 4.692321, 12.536826], [8.203418, 3.225191, 11.862974], [1.176446, 1.700455, 11.072846], [8.208904, 5.689533, 10.458098], [1.176446, 4.264619, 9.594631], [8.380065, 2.63473, 9.127315], [1.176446, 0.949272, 7.676766], [7.797293, 4.968016, 7.813338], [5.850705, 0.544975, 6.440405]]}, "relaxed_by_dft_angstrom": {"symbols": ["Ta", "Ta", "Ta", "Ta", "Ta", "Ta", "Ta", "Ta", "Ta", "Ta", "Ta", "Ta", "Ta", "Ta", "Ta", "Ta", "Ta", "Ta", "Ta", "Ta", "Ta", "Ta", "Ta", "Ta", "Ta", "Ta", "Ta", "Ta", "Ta", "Ta", "Ta", "Ta", "Ta", "Ta", "Ta", "Ta", "Ta", "Ta", "Ta", "Ta", "Ta", "Ta", "Ta", "Ta", "Ta", "Ta", "Ta", "Ta", "Ta", "Ta", "Ta", "Ta", "Ta", "Ta", "Ta", "Ta", "Ta", "Ta", "Ta", "Ta", "Ta", "Ta", "Ta", "Ta", "Ta", "Ta", "Ta", "Ta", "Ta", "Ta", "Ta", "Ta", "Ta", "Ta", "Ta", "Ta", "Ta", "Ta", "Ta", "Ta", "Be"], "cell": [[9.348517, 0.0, 0.0], [0.0, 5.481054, 0.0], [0.0, 0.0, 28.438871]], "positions": [[5.850705, 3.068836, 21.8594], [8.187369, 1.528265, 22.346636], [5.850705, 0.076591, 23.201924], [8.190331, 4.059785, 23.798623], [5.850705, 2.58122, 24.537161], [8.191909, 1.101663, 25.228333], [5.850705, 5.078594, 25.925057], [8.194623, 3.603, 26.626202], [5.850705, 2.104415, 27.293416], [8.208011, 0.618215, 28.025957], [1.176446, 4.6188, 0.318694], [3.479205, 3.125323, 0.981493], [1.176446, 1.636323, 1.749738], [3.487591, 0.133614, 2.398483], [1.176446, 4.134043, 3.199757], [3.483457, 2.620086, 3.768902], [1.176446, 1.160804, 4.650349], [3.48555, 5.064699, 5.163349], [1.176446, 3.681707, 6.347766], [3.591874, 2.100767, 6.512635], [5.850705, 0.564175, 20.604122], [3.513858, 4.466999, 20.713701], [5.850705, 3.286407, 19.276417], [3.512537, 1.704774, 19.153114], [5.850705, 0.28298, 18.023223], [3.512742, 4.210188, 17.52683], [5.850705, 2.74648, 16.679792], [3.51166, 1.242457, 16.070834], [5.850705, 5.23195, 15.344911], [3.500438, 3.749035, 14.646436], [5.850705, 2.231709, 13.962248], [3.48799, 0.757111, 13.25528], [5.850705, 4.738524, 12.595774], [3.500623, 3.255159, 11.88391], [5.850705, 1.751408, 11.202772], [3.479217, 5.713753, 10.484338], [5.850705, 4.366181, 9.853673], [3.282596, 2.642581, 9.18056], [5.850705, 2.002885, 8.388009], [3.966635, 4.945978, 7.816854], [1.176446, 3.076787, 21.866009], [3.514041, 1.528265, 22.346636], [1.176446, 0.08702, 23.203224], [3.511079, 4.059785, 23.798623], [1.176446, 2.588038, 24.546646], [3.5095, 1.101663, 25.228333], [1.176446, 5.087954, 25.944564], [3.506787, 3.603, 26.626202], [1.176446, 2.116539, 27.333424], [3.493398, 0.618215, 28.025957], [5.850705, 4.59475, 0.246118], [8.222205, 3.125323, 0.981493], [5.850705, 1.630538, 1.58441], [8.213819, 0.133614, 2.398483], [5.850705, 4.092392, 3.021173], [8.217953, 2.620086, 3.768902], [5.850705, 1.147222, 4.191402], [8.215859, 5.064699, 5.163349], [5.850705, 3.551804, 5.788745], [8.109536, 2.100767, 6.512635], [1.176446, 0.562144, 20.607034], [8.187551, 4.466999, 20.713701], [1.176446, 3.284422, 19.284633], [8.188873, 1.704774, 19.153114], [1.176446, 0.286646, 18.028734], [8.188668, 4.210188, 17.52683], [1.176446, 2.752941, 16.681473], [8.189749, 1.242457, 16.070834], [1.176446, 5.244037, 15.334593], [8.200971, 3.749035, 14.646436], [1.176446, 2.250982, 13.94425], [8.21342, 0.757111, 13.25528], [1.176446, 4.732914, 12.548656], [8.200787, 3.255159, 11.88391], [1.176446, 1.738551, 11.079432], [8.222192, 5.713753, 10.484338], [1.176446, 4.349361, 9.598817], [8.418813, 2.642581, 9.18056], [1.176446, 0.903597, 7.589758], [7.734775, 4.945978, 7.816854], [5.850705, 0.532077, 6.481003]]}}, {"cell": "clean Σ5(310) tilt boundary", "k_mesh": [3, 3, 2], "energy_eV": -1073966.1591123475, "stress_GPa": [[4.445, -0.6152, -0.0], [-0.6152, 2.4712, -0.0], [-0.0, -0.0, -0.3537]], "total_site_moment_bohr_magnetons": 0.0, "start_made_by": "relaxation in the learned potential PET-OMat", "start_angstrom": {"symbols": ["Ta", "Ta", "Ta", "Ta", "Ta", "Ta", "Ta", "Ta", "Ta", "Ta", "Ta", "Ta", "Ta", "Ta", "Ta", "Ta", "Ta", "Ta", "Ta", "Ta", "Ta", "Ta", "Ta", "Ta", "Ta", "Ta", "Ta", "Ta", "Ta", "Ta", "Ta", "Ta", "Ta", "Ta", "Ta", "Ta", "Ta", "Ta", "Ta", "Ta", "Ta", "Ta", "Ta", "Ta", "Ta", "Ta", "Ta", "Ta", "Ta", "Ta", "Ta", "Ta", "Ta", "Ta", "Ta", "Ta", "Ta", "Ta", "Ta", "Ta", "Ta", "Ta", "Ta", "Ta", "Ta", "Ta", "Ta", "Ta", "Ta", "Ta", "Ta", "Ta", "Ta", "Ta", "Ta", "Ta", "Ta", "Ta", "Ta", "Ta", "Ta", "Ta", "Ta", "Ta", "Ta", "Ta", "Ta", "Ta", "Ta", "Ta", "Ta", "Ta", "Ta", "Ta", "Ta", "Ta", "Ta", "Ta", "Ta", "Ta", "Ta", "Ta", "Ta", "Ta", "Ta", "Ta", "Ta", "Ta"], "cell": [[9.9156, 0.0, 0.0], [0.0, 10.45196, 0.0], [0.0, 0.0, 19.384134]], "positions": [[1.905677, 3.169323, 15.113275], [3.270764, 1.072866, 16.340495], [3.306898, 4.195458, 17.277204], [1.675744, 2.128927, 18.342843], [9.922451, 0.007897, 19.390489], [3.295758, 3.112848, 1.054], [1.664604, 1.046316, 2.11964], [1.700738, 4.168909, 3.056348], [3.065825, 2.072451, 4.283569], [1.079377, 0.556333, 13.975636], [4.097064, 3.685856, 12.748415], [2.480598, 1.582468, 11.811707], [2.502044, 4.741917, 10.746067], [0.833151, 2.620887, 9.698422], [2.469458, 0.499858, 8.650776], [2.490904, 3.659306, 7.585136], [0.874438, 1.555919, 6.648428], [3.892125, 4.685441, 5.421208], [3.558277, 8.395303, 15.113275], [4.923364, 6.298846, 16.340495], [4.959498, 9.421438, 17.277204], [3.328344, 7.354907, 18.342843], [1.659451, 5.233877, 19.390489], [4.948358, 8.338828, 1.054], [3.317204, 6.272296, 2.11964], [3.353338, 9.394889, 3.056348], [4.718425, 7.298431, 4.283569], [2.731977, 5.782313, 13.975636], [5.749664, 8.911836, 12.748415], [4.133198, 6.808448, 11.811707], [4.154644, 9.967897, 10.746067], [2.485751, 7.846867, 9.698422], [4.122058, 5.725838, 8.650776], [4.143504, 8.885286, 7.585136], [2.527038, 6.781899, 6.648428], [5.544725, 9.911421, 5.421208], [5.210877, 3.169323, 15.113275], [6.575964, 1.072866, 16.340495], [6.612098, 4.195458, 17.277204], [4.980944, 2.128927, 18.342843], [3.312051, 0.007897, 19.390489], [6.600958, 3.112848, 1.054], [4.969804, 1.046316, 2.11964], [5.005938, 4.168909, 3.056348], [6.371025, 2.072451, 4.283569], [4.384577, 0.556333, 13.975636], [7.402264, 3.685856, 12.748415], [5.785798, 1.582468, 11.811707], [5.807244, 4.741917, 10.746067], [4.138351, 2.620887, 9.698422], [5.774658, 0.499858, 8.650776], [5.796104, 3.659306, 7.585136], [4.179638, 1.555919, 6.648428], [7.197325, 4.685441, 5.421208], [6.863477, 8.395303, 15.113275], [8.228564, 6.298846, 16.340495], [8.264698, 9.421438, 17.277204], [6.633544, 7.354907, 18.342843], [4.964651, 5.233877, 19.390489], [8.253558, 8.338828, 1.054], [6.622404, 6.272296, 2.11964], [6.658538, 9.394889, 3.056348], [8.023625, 7.298431, 4.283569], [6.037177, 5.782313, 13.975636], [9.054864, 8.911836, 12.748415], [7.438398, 6.808448, 11.811707], [7.459844, 9.967897, 10.746067], [5.790951, 7.846867, 9.698422], [7.427258, 5.725838, 8.650776], [7.448704, 8.885286, 7.585136], [5.832238, 6.781899, 6.648428], [8.849925, 9.911421, 5.421208], [8.516077, 3.169323, 15.113275], [9.881164, 1.072866, 16.340495], [9.917298, 4.195458, 17.277204], [8.286144, 2.128927, 18.342843], [6.617251, 0.007897, 19.390489], [9.906158, 3.112848, 1.054], [8.275004, 1.046316, 2.11964], [8.311138, 4.168909, 3.056348], [9.676225, 2.072451, 4.283569], [7.689777, 0.556333, 13.975636], [0.791864, 3.685856, 12.748415], [9.090998, 1.582468, 11.811707], [9.112444, 4.741917, 10.746067], [7.443551, 2.620887, 9.698422], [9.079858, 0.499858, 8.650776], [9.101304, 3.659306, 7.585136], [7.484838, 1.555919, 6.648428], [0.586925, 4.685441, 5.421208], [0.253077, 8.395303, 15.113275], [1.618164, 6.298846, 16.340495], [1.654298, 9.421438, 17.277204], [0.023144, 7.354907, 18.342843], [8.269851, 5.233877, 19.390489], [1.643158, 8.338828, 1.054], [9.927604, 6.272296, 2.11964], [0.048138, 9.394889, 3.056348], [1.413225, 7.298431, 4.283569], [9.342377, 5.782313, 13.975636], [2.444464, 8.911836, 12.748415], [0.827998, 6.808448, 11.811707], [0.849444, 9.967897, 10.746067], [9.096151, 7.846867, 9.698422], [0.816858, 5.725838, 8.650776], [0.838304, 8.885286, 7.585136], [9.137438, 6.781899, 6.648428], [2.239525, 9.911421, 5.421208]]}, "relaxed_by_dft_angstrom": {"symbols": ["Ta", "Ta", "Ta", "Ta", "Ta", "Ta", "Ta", "Ta", "Ta", "Ta", "Ta", "Ta", "Ta", "Ta", "Ta", "Ta", "Ta", "Ta", "Ta", "Ta", "Ta", "Ta", "Ta", "Ta", "Ta", "Ta", "Ta", "Ta", "Ta", "Ta", "Ta", "Ta", "Ta", "Ta", "Ta", "Ta", "Ta", "Ta", "Ta", "Ta", "Ta", "Ta", "Ta", "Ta", "Ta", "Ta", "Ta", "Ta", "Ta", "Ta", "Ta", "Ta", "Ta", "Ta", "Ta", "Ta", "Ta", "Ta", "Ta", "Ta", "Ta", "Ta", "Ta", "Ta", "Ta", "Ta", "Ta", "Ta", "Ta", "Ta", "Ta", "Ta", "Ta", "Ta", "Ta", "Ta", "Ta", "Ta", "Ta", "Ta", "Ta", "Ta", "Ta", "Ta", "Ta", "Ta", "Ta", "Ta", "Ta", "Ta", "Ta", "Ta", "Ta", "Ta", "Ta", "Ta", "Ta", "Ta", "Ta", "Ta", "Ta", "Ta", "Ta", "Ta", "Ta", "Ta", "Ta", "Ta"], "cell": [[9.9156, 0.0, 0.0], [0.0, 10.45196, 0.0], [0.0, 0.0, 19.384134]], "positions": [[1.894236, 3.07881, 15.076923], [3.283706, 1.064273, 16.367725], [3.313852, 4.16955, 17.258926], [1.668382, 2.124021, 18.364263], [9.922451, 0.007897, 19.390489], [3.30312, 3.117753, 1.03258], [1.65765, 1.072225, 2.137918], [1.687796, 4.177501, 3.029118], [3.077266, 2.162964, 4.31992], [1.067936, 0.46582, 14.011987], [4.110006, 3.677263, 12.721185], [2.487552, 1.55656, 11.829985], [2.494682, 4.737011, 10.724647], [0.833151, 2.620887, 9.698422], [2.47682, 0.504763, 8.672196], [2.48395, 3.685215, 7.566859], [0.861496, 1.564511, 6.675658], [3.903566, 4.775954, 5.384856], [3.546836, 8.30479, 15.076923], [4.936306, 6.290253, 16.367725], [4.966452, 9.39553, 17.258926], [3.320982, 7.350001, 18.364263], [1.659451, 5.233877, 19.390489], [4.95572, 8.343733, 1.03258], [3.31025, 6.298205, 2.137918], [3.340396, 9.403481, 3.029118], [4.729866, 7.388944, 4.31992], [2.720536, 5.6918, 14.011987], [5.762606, 8.903243, 12.721185], [4.140152, 6.78254, 11.829985], [4.147282, 9.962991, 10.724647], [2.485751, 7.846867, 9.698422], [4.12942, 5.730743, 8.672196], [4.13655, 8.911195, 7.566859], [2.514096, 6.790491, 6.675658], [5.556166, 10.001934, 5.384856], [5.199436, 3.07881, 15.076923], [6.588906, 1.064273, 16.367725], [6.619052, 4.16955, 17.258926], [4.973582, 2.124021, 18.364263], [3.312051, 0.007897, 19.390489], [6.60832, 3.117753, 1.03258], [4.96285, 1.072225, 2.137918], [4.992996, 4.177501, 3.029118], [6.382466, 2.162964, 4.31992], [4.373136, 0.46582, 14.011987], [7.415206, 3.677263, 12.721185], [5.792752, 1.55656, 11.829985], [5.799882, 4.737011, 10.724647], [4.138351, 2.620887, 9.698422], [5.78202, 0.504763, 8.672196], [5.78915, 3.685215, 7.566859], [4.166696, 1.564511, 6.675658], [7.208766, 4.775954, 5.384856], [6.852036, 8.30479, 15.076923], [8.241506, 6.290253, 16.367725], [8.271652, 9.39553, 17.258926], [6.626182, 7.350001, 18.364263], [4.964651, 5.233877, 19.390489], [8.26092, 8.343733, 1.03258], [6.61545, 6.298205, 2.137918], [6.645596, 9.403481, 3.029118], [8.035066, 7.388944, 4.31992], [6.025736, 5.6918, 14.011987], [9.067806, 8.903243, 12.721185], [7.445352, 6.78254, 11.829985], [7.452482, 9.962991, 10.724647], [5.790951, 7.846867, 9.698422], [7.43462, 5.730743, 8.672196], [7.44175, 8.911195, 7.566859], [5.819296, 6.790491, 6.675658], [8.861366, 10.001934, 5.384856], [8.504636, 3.07881, 15.076923], [9.894106, 1.064273, 16.367725], [9.924252, 4.16955, 17.258926], [8.278782, 2.124021, 18.364263], [6.617251, 0.007897, 19.390489], [9.91352, 3.117753, 1.03258], [8.26805, 1.072225, 2.137918], [8.298196, 4.177501, 3.029118], [9.687666, 2.162964, 4.31992], [7.678336, 0.46582, 14.011987], [0.804806, 3.677263, 12.721185], [9.097952, 1.55656, 11.829985], [9.105082, 4.737011, 10.724647], [7.443551, 2.620887, 9.698422], [9.08722, 0.504763, 8.672196], [9.09435, 3.685215, 7.566859], [7.471896, 1.564511, 6.675658], [0.598366, 4.775954, 5.384856], [0.241636, 8.30479, 15.076923], [1.631106, 6.290253, 16.367725], [1.661252, 9.39553, 17.258926], [0.015782, 7.350001, 18.364263], [8.269851, 5.233877, 19.390489], [1.65052, 8.343733, 1.03258], [9.92065, 6.298205, 2.137918], [0.035196, 9.403481, 3.029118], [1.424666, 7.388944, 4.31992], [9.330936, 5.6918, 14.011987], [2.457406, 8.903243, 12.721185], [0.834952, 6.78254, 11.829985], [0.842082, 9.962991, 10.724647], [9.096151, 7.846867, 9.698422], [0.82422, 5.730743, 8.672196], [0.83135, 8.911195, 7.566859], [9.124496, 6.790491, 6.675658], [2.250966, 10.001934, 5.384856]]}}, {"cell": "Σ5(310) tilt boundary with one Be", "site": "interstitial, with the grains slid, 9 neighbours at 2.44–2.99 Å and the next at 3.80", "energy_from_the_grain_eV": -2.729, "k_mesh": [3, 3, 2], "energy_eV": -1074061.2829407074, "stress_GPa": [[1.6139, 0.0018, 0.0061], [0.0018, 1.2771, 0.3874], [0.0061, 0.3874, 0.3696]], "total_site_moment_bohr_magnetons": 0.0, "start_made_by": "relaxation in the learned potential PET-OMat", "start_angstrom": {"symbols": ["Ta", "Ta", "Ta", "Ta", "Ta", "Ta", "Ta", "Ta", "Ta", "Ta", "Ta", "Ta", "Ta", "Ta", "Ta", "Ta", "Ta", "Ta", "Ta", "Ta", "Ta", "Ta", "Ta", "Ta", "Ta", "Ta", "Ta", "Ta", "Ta", "Ta", "Ta", "Ta", "Ta", "Ta", "Ta", "Ta", "Ta", "Ta", "Ta", "Ta", "Ta", "Ta", "Ta", "Ta", "Ta", "Ta", "Ta", "Ta", "Ta", "Ta", "Ta", "Ta", "Ta", "Ta", "Ta", "Ta", "Ta", "Ta", "Ta", "Ta", "Ta", "Ta", "Ta", "Ta", "Ta", "Ta", "Ta", "Ta", "Ta", "Ta", "Ta", "Ta", "Ta", "Ta", "Ta", "Ta", "Ta", "Ta", "Ta", "Ta", "Ta", "Ta", "Ta", "Ta", "Ta", "Ta", "Ta", "Ta", "Ta", "Ta", "Ta", "Ta", "Ta", "Ta", "Ta", "Ta", "Ta", "Ta", "Ta", "Ta", "Ta", "Ta", "Ta", "Ta", "Ta", "Ta", "Ta", "Ta", "Be"], "cell": [[9.9156, 0.0, 0.0], [0.0, 10.45196, 0.0], [0.0, 0.0, 19.384134]], "positions": [[1.757753, 3.653861, 15.18229], [3.413759, 1.641918, 16.205693], [3.400988, 4.787835, 17.223742], [1.76641, 2.687486, 18.308141], [10.075247, 0.574617, 19.355899], [3.483156, 3.795834, 0.916678], [1.789213, 1.748088, 2.014443], [2.049603, 4.790108, 3.215932], [2.135528, 1.954768, 4.731489], [1.474679, 0.501988, 14.100417], [3.861406, 3.13554, 12.886968], [2.488624, 1.006905, 11.684587], [2.40593, 4.126016, 10.70762], [0.727159, 2.074469, 9.687148], [2.409691, -0.079936, 8.694244], [2.34934, 3.066461, 7.565463], [0.615592, 0.902668, 6.659895], [3.96611, 4.143198, 5.478013], [3.40108, 8.87359, 15.208145], [5.075094, 6.880793, 16.214946], [5.048305, 10.003787, 17.225684], [3.408089, 7.94258, 18.350871], [1.782445, 5.831937, 19.330764], [5.071923, 9.019099, 1.052513], [3.370331, 6.879896, 1.940166], [3.700594, 10.33307, 3.256917], [4.211366, 7.334074, 4.439539], [3.17171, 5.752478, 14.115307], [5.485466, 8.325839, 12.900606], [4.13373, 6.221278, 11.662969], [4.063962, 9.348222, 10.724637], [2.389113, 7.289509, 9.659024], [4.048425, 5.171091, 8.641423], [4.04057, 8.284591, 7.526618], [2.362438, 6.17449, 6.518956], [5.652479, 9.421423, 5.480561], [5.057789, 3.646776, 15.195249], [6.72662, 1.642448, 16.198316], [6.717391, 4.788433, 17.213232], [5.092638, 2.685628, 18.282165], [3.435377, 0.591536, 19.347116], [6.810519, 3.800828, 0.963586], [5.232002, 1.676264, 1.82619], [5.309719, 4.828896, 3.194407], [5.741139, 2.037705, 4.526249], [4.780485, 0.500539, 14.09378], [7.151381, 3.119956, 12.888595], [5.787851, 1.005407, 11.674855], [5.71293, 4.131544, 10.708634], [4.033337, 2.070104, 9.676366], [5.699172, -0.070024, 8.676328], [5.657994, 3.072191, 7.542947], [3.983129, 0.930364, 6.585462], [7.279262, 4.188854, 5.475891], [6.70675, 8.873599, 15.192091], [8.37522, 6.873528, 16.21359], [8.363755, 10.000533, 17.226154], [6.710411, 7.923017, 18.333864], [5.103285, 5.832351, 19.320902], [8.401486, 8.988821, 1.012308], [6.67776, 6.90293, 1.937778], [6.993019, 10.037934, 3.22161], [7.530345, 7.333012, 4.438896], [6.448657, 5.729519, 14.100044], [8.820484, 8.345395, 12.897429], [7.444331, 6.230154, 11.670323], [7.362756, 9.343357, 10.730169], [5.693926, 7.290924, 9.655578], [7.346559, 5.173362, 8.652022], [7.339066, 8.279984, 7.542422], [5.652943, 6.183547, 6.510927], [8.963371, 9.386336, 5.51978], [8.368559, 3.651133, 15.185095], [10.034097, 1.649268, 16.214098], [10.018532, 4.786093, 17.217042], [8.399555, 2.693886, 18.311029], [6.791895, 0.551001, 19.296949], [10.086774, 3.783853, 0.990979], [8.40549, 1.68453, 1.936664], [8.630901, 4.777695, 3.210787], [8.948091, 2.055422, 4.568765], [8.109568, 0.509146, 14.105729], [0.538425, 3.116573, 12.889733], [9.091194, 1.000407, 11.677363], [9.014414, 4.131351, 10.71672], [7.333381, 2.078592, 9.677339], [8.996744, -0.078678, 8.695688], [8.951529, 3.086467, 7.564245], [7.269859, 0.934975, 6.596672], [0.647993, 4.187471, 5.495735], [0.100402, 8.867619, 15.209118], [1.767122, 6.877377, 16.223069], [1.7472, 10.010188, 17.247281], [0.112862, 7.928629, 18.346655], [8.409756, 5.812252, 19.331545], [1.802141, 9.027518, 1.077007], [9.978298, 6.8959, 1.964285], [0.274366, 10.057546, 3.222994], [0.882938, 7.309023, 4.468303], [9.768906, 5.742402, 14.107462], [2.198617, 8.341185, 12.902997], [0.835518, 6.224633, 11.669155], [0.765022, 9.347227, 10.728723], [8.998798, 7.291291, 9.665713], [0.739941, 5.172233, 8.661352], [0.747146, 8.272296, 7.545102], [8.959863, 6.173768, 6.532821], [2.367551, 9.39168, 5.468635], [3.733525, 2.880512, 3.252507]]}, "relaxed_by_dft_angstrom": {"symbols": ["Ta", "Ta", "Ta", "Ta", "Ta", "Ta", "Ta", "Ta", "Ta", "Ta", "Ta", "Ta", "Ta", "Ta", "Ta", "Ta", "Ta", "Ta", "Ta", "Ta", "Ta", "Ta", "Ta", "Ta", "Ta", "Ta", "Ta", "Ta", "Ta", "Ta", "Ta", "Ta", "Ta", "Ta", "Ta", "Ta", "Ta", "Ta", "Ta", "Ta", "Ta", "Ta", "Ta", "Ta", "Ta", "Ta", "Ta", "Ta", "Ta", "Ta", "Ta", "Ta", "Ta", "Ta", "Ta", "Ta", "Ta", "Ta", "Ta", "Ta", "Ta", "Ta", "Ta", "Ta", "Ta", "Ta", "Ta", "Ta", "Ta", "Ta", "Ta", "Ta", "Ta", "Ta", "Ta", "Ta", "Ta", "Ta", "Ta", "Ta", "Ta", "Ta", "Ta", "Ta", "Ta", "Ta", "Ta", "Ta", "Ta", "Ta", "Ta", "Ta", "Ta", "Ta", "Ta", "Ta", "Ta", "Ta", "Ta", "Ta", "Ta", "Ta", "Ta", "Ta", "Ta", "Ta", "Ta", "Ta", "Be"], "cell": [[9.9156, 0.0, 0.0], [0.0, 10.45196, 0.0], [0.0, 0.0, 19.384134]], "positions": [[2.069189, 3.663908, 15.176098], [3.719951, 1.588926, 16.181168], [3.719128, 4.741485, 17.210149], [2.04526, 2.612914, 18.274837], [10.328353, 0.474247, 19.33442], [3.721227, 3.755388, 0.912715], [2.017887, 1.666721, 1.895553], [2.129803, 4.878125, 3.254939], [1.886762, 1.995897, 4.588198], [2.073235, 0.524085, 14.14741], [3.733859, 2.935386, 12.977628], [2.07143, 1.103176, 11.566485], [2.073043, 4.173779, 10.809485], [0.418209, 2.173271, 9.660166], [2.07876, -0.000858, 8.663231], [2.063232, 3.128745, 7.581061], [0.390034, 1.005518, 6.572628], [3.724475, 4.129137, 5.527064], [3.723339, 8.893198, 15.197338], [5.373975, 6.832946, 16.179741], [5.371205, 9.969476, 17.247274], [3.720661, 7.895405, 18.331515], [2.054024, 5.74388, 19.274968], [5.360972, 8.966367, 1.139596], [3.720081, 6.776706, 1.819934], [3.722074, 10.361796, 3.292142], [3.724738, 7.29683, 4.416431], [3.729036, 5.766627, 14.144182], [5.374501, 8.149737, 12.987518], [3.723316, 6.331606, 11.551149], [3.724071, 9.392711, 10.820554], [2.073775, 7.392831, 9.628687], [3.725212, 5.240288, 8.627572], [3.725043, 8.349025, 7.53099], [2.082495, 6.255107, 6.494342], [5.357819, 9.407161, 5.485257], [5.372829, 3.66386, 15.183928], [7.031021, 1.586042, 16.179028], [7.032657, 4.739526, 17.204465], [5.396222, 2.613187, 18.275685], [3.720956, 0.517013, 19.339761], [7.05546, 3.738734, 1.040781], [5.426304, 1.666788, 1.894867], [5.318542, 4.878296, 3.255654], [5.564861, 1.997246, 4.586765], [5.369526, 0.527021, 14.142201], [7.021507, 2.918489, 12.984884], [5.377195, 1.099592, 11.563942], [5.37881, 4.175347, 10.808526], [3.724829, 2.163075, 9.650847], [5.37165, -0.000929, 8.662602], [5.387799, 3.128717, 7.580008], [3.725471, 1.011819, 6.554542], [7.039586, 4.216635, 5.530138], [7.025423, 8.886748, 15.199031], [8.679425, 6.825063, 16.177442], [8.679405, 9.953054, 17.239664], [7.02152, 7.868164, 18.325941], [5.388548, 5.743911, 19.276266], [8.678747, 8.923579, 1.110629], [7.01206, 6.769888, 1.858606], [7.054309, 10.119883, 3.279702], [7.013778, 7.317602, 4.445491], [7.017295, 5.749154, 14.132072], [8.681284, 8.142804, 12.986414], [7.026925, 6.337435, 11.5517], [7.032253, 9.391582, 10.817606], [5.376248, 7.393455, 9.628506], [7.030454, 5.245978, 8.645469], [7.028282, 8.343905, 7.543155], [5.366408, 6.254735, 6.493559], [8.681974, 9.383459, 5.521277], [8.678016, 3.663707, 15.178328], [10.326466, 1.587062, 16.177702], [10.326297, 4.739316, 17.201439], [8.679222, 2.618298, 18.304025], [7.029755, 0.474112, 19.334413], [10.303909, 3.738231, 1.039767], [8.678858, 1.571561, 1.870425], [8.685256, 4.937117, 3.280321], [8.686578, 2.104932, 4.493558], [8.667462, 0.513084, 14.141441], [0.41953, 2.922634, 12.981021], [8.684929, 1.103103, 11.567497], [8.682404, 4.17777, 10.827748], [7.032521, 2.172998, 9.658553], [8.682557, -0.001699, 8.661694], [8.682785, 3.152848, 7.576675], [7.060363, 1.005336, 6.571033], [0.411031, 4.216165, 5.532344], [0.414501, 8.889486, 15.194455], [2.067695, 6.834501, 16.176763], [2.069012, 9.969341, 17.245176], [0.420917, 7.867899, 18.325138], [8.679169, 5.718853, 19.298588], [2.082046, 8.966881, 1.138632], [10.346605, 6.771226, 1.858478], [0.389813, 10.118415, 3.276829], [0.43741, 7.315796, 4.445585], [10.332252, 5.750346, 14.133535], [2.075305, 8.149785, 12.988322], [0.424045, 6.336395, 11.553315], [0.419705, 9.39087, 10.817572], [8.683205, 7.392641, 9.63222], [0.419611, 5.245901, 8.645958], [0.421784, 8.344087, 7.543738], [8.682358, 6.265427, 6.500624], [2.089856, 9.407035, 5.484406], [3.724177, 2.903921, 3.258023]]}}, {"cell": "Σ5(310) tilt boundary with one Be", "site": "interstitial, with the grains slid, 9 neighbours at 2.44–2.99 Å and the next at 3.80", "energy_from_the_grain_eV": -2.729, "k_mesh": [3, 3, 2], "energy_eV": -1074061.2818607786, "stress_GPa": [[1.5949, 0.0034, 0.0089], [0.0034, 1.2597, 0.3902], [0.0089, 0.3902, 0.3835]], "total_site_moment_bohr_magnetons": 0.0, "start_made_by": "relaxation in the learned potential PET-OMat", "start_angstrom": {"symbols": ["Ta", "Ta", "Ta", "Ta", "Ta", "Ta", "Ta", "Ta", "Ta", "Ta", "Ta", "Ta", "Ta", "Ta", "Ta", "Ta", "Ta", "Ta", "Ta", "Ta", "Ta", "Ta", "Ta", "Ta", "Ta", "Ta", "Ta", "Ta", "Ta", "Ta", "Ta", "Ta", "Ta", "Ta", "Ta", "Ta", "Ta", "Ta", "Ta", "Ta", "Ta", "Ta", "Ta", "Ta", "Ta", "Ta", "Ta", "Ta", "Ta", "Ta", "Ta", "Ta", "Ta", "Ta", "Ta", "Ta", "Ta", "Ta", "Ta", "Ta", "Ta", "Ta", "Ta", "Ta", "Ta", "Ta", "Ta", "Ta", "Ta", "Ta", "Ta", "Ta", "Ta", "Ta", "Ta", "Ta", "Ta", "Ta", "Ta", "Ta", "Ta", "Ta", "Ta", "Ta", "Ta", "Ta", "Ta", "Ta", "Ta", "Ta", "Ta", "Ta", "Ta", "Ta", "Ta", "Ta", "Ta", "Ta", "Ta", "Ta", "Ta", "Ta", "Ta", "Ta", "Ta", "Ta", "Ta", "Ta", "Be"], "cell": [[9.9156, 0.0, 0.0], [0.0, 10.45196, 0.0], [0.0, 0.0, 19.384134]], "positions": [[1.824167, 3.093734, 15.095639], [3.231017, 1.091392, 16.336288], [3.237156, 4.220903, 17.24522], [1.57071, 2.170583, 18.328005], [9.797047, 0.060012, 19.366442], [3.191939, 3.197802, 0.991473], [1.478901, 1.179208, 2.08261], [1.586462, 4.247216, 2.970085], [2.969053, 2.28298, 4.334354], [1.125916, 0.412703, 14.023838], [4.157161, 3.613799, 12.697555], [2.560686, 1.484732, 11.823761], [2.57091, 4.658787, 10.711997], [0.932796, 2.542502, 9.705149], [2.614332, 0.42699, 8.658851], [2.601353, 3.577423, 7.540127], [0.993157, 1.48041, 6.617245], [4.052746, 4.732134, 5.421808], [3.4888, 8.318179, 15.091491], [4.887404, 6.318135, 16.348683], [4.894041, 9.436167, 17.238647], [3.240121, 7.385757, 18.342648], [1.570187, 5.288224, 19.388736], [4.859163, 8.408825, 1.01664], [3.218492, 6.394708, 2.167853], [3.039144, 9.467216, 2.857045], [4.585077, 7.770573, 4.395509], [2.777182, 5.627929, 14.033004], [5.805964, 8.847238, 12.716899], [4.209335, 6.700107, 11.840607], [4.23186, 9.89135, 10.732098], [2.580197, 7.75237, 9.730152], [4.23213, 5.637718, 8.647765], [4.269475, 8.777616, 7.619636], [2.617942, 6.717396, 6.633227], [6.159119, 9.778088, 5.73774], [5.115375, 3.108358, 15.104263], [6.532549, 1.095075, 16.330383], [6.541604, 4.220627, 17.254075], [4.885951, 2.170554, 18.340648], [3.187315, 0.052811, 19.337472], [6.512229, 3.197474, 1.000066], [4.806057, 1.177173, 2.032704], [4.90224, 4.22295, 2.974403], [6.238941, 2.229784, 4.351988], [4.414387, 0.427547, 14.021205], [7.458347, 3.613964, 12.700684], [5.864588, 1.481241, 11.821276], [5.874884, 4.657768, 10.714367], [4.231489, 2.542011, 9.692819], [5.922616, 0.421615, 8.681439], [5.887399, 3.57112, 7.543293], [4.306075, 1.435354, 6.615804], [7.40282, 4.690308, 5.460375], [6.795089, 8.320242, 15.098055], [8.188589, 6.312576, 16.350123], [8.193083, 9.44187, 17.245806], [6.540548, 7.392404, 18.36256], [4.872767, 5.307853, 19.403682], [8.134891, 8.392889, 1.026879], [6.488192, 6.406664, 2.192202], [6.475098, 9.545798, 3.047358], [8.00091, 7.511631, 4.363268], [6.077165, 5.634904, 14.03769], [9.115539, 8.845252, 12.713657], [7.508576, 6.700259, 11.843796], [7.538294, 9.895323, 10.744034], [5.87037, 7.742124, 9.749233], [7.525163, 5.625172, 8.661242], [7.639618, 8.746739, 7.691073], [5.904723, 6.683825, 6.613284], [9.255027, 9.883333, 5.567387], [8.41677, 3.108375, 15.10409], [9.835134, 1.095489, 16.32498], [9.849231, 4.215513, 17.245905], [8.186984, 2.168305, 18.333471], [6.514102, 0.053808, 19.362572], [9.801034, 3.176882, 1.001187], [8.118829, 1.161604, 2.108065], [8.203682, 4.236865, 2.995002], [9.566059, 2.223556, 4.349665], [7.722772, 0.419931, 14.021725], [0.849246, 3.618212, 12.702707], [9.174697, 1.483142, 11.832052], [9.181728, 4.659026, 10.720843], [7.539139, 2.543123, 9.712979], [9.235818, 0.440667, 8.681713], [9.206507, 3.567904, 7.561503], [7.623348, 1.481249, 6.637374], [0.762825, 4.70409, 5.437522], [0.175614, 8.317845, 15.096987], [1.583323, 6.314849, 16.340164], [1.581133, 9.437825, 17.230536], [-0.076929, 7.382525, 18.344172], [8.16809, 5.294743, 19.401954], [1.502776, 8.368425, 0.967957], [9.801921, 6.369712, 2.132328], [-0.135124, 9.474185, 2.969675], [1.302714, 7.473915, 4.361455], [9.37105, 5.638678, 14.031681], [2.5065, 8.846467, 12.707029], [0.907553, 6.698077, 11.844592], [0.930702, 9.899567, 10.73432], [9.198451, 7.743489, 9.749787], [0.930611, 5.631993, 8.661662], [0.981834, 8.783357, 7.627594], [9.227318, 6.677696, 6.658566], [2.55079, 9.863202, 5.524497], [4.543862, 10.701803, 4.329115]]}, "relaxed_by_dft_angstrom": {"symbols": ["Ta", "Ta", "Ta", "Ta", "Ta", "Ta", "Ta", "Ta", "Ta", "Ta", "Ta", "Ta", "Ta", "Ta", "Ta", "Ta", "Ta", "Ta", "Ta", "Ta", "Ta", "Ta", "Ta", "Ta", "Ta", "Ta", "Ta", "Ta", "Ta", "Ta", "Ta", "Ta", "Ta", "Ta", "Ta", "Ta", "Ta", "Ta", "Ta", "Ta", "Ta", "Ta", "Ta", "Ta", "Ta", "Ta", "Ta", "Ta", "Ta", "Ta", "Ta", "Ta", "Ta", "Ta", "Ta", "Ta", "Ta", "Ta", "Ta", "Ta", "Ta", "Ta", "Ta", "Ta", "Ta", "Ta", "Ta", "Ta", "Ta", "Ta", "Ta", "Ta", "Ta", "Ta", "Ta", "Ta", "Ta", "Ta", "Ta", "Ta", "Ta", "Ta", "Ta", "Ta", "Ta", "Ta", "Ta", "Ta", "Ta", "Ta", "Ta", "Ta", "Ta", "Ta", "Ta", "Ta", "Ta", "Ta", "Ta", "Ta", "Ta", "Ta", "Ta", "Ta", "Ta", "Ta", "Ta", "Ta", "Be"], "cell": [[9.9156, 0.0, 0.0], [0.0, 10.45196, 0.0], [0.0, 0.0, 19.384134]], "positions": [[1.251529, 3.118823, 15.208214], [2.902083, 1.033111, 16.254538], [2.903636, 4.202535, 17.252136], [1.244207, 2.110697, 18.276307], [9.513445, -0.012069, 19.378845], [2.888043, 3.113814, 0.966338], [1.221866, 1.108198, 2.114067], [1.265294, 4.138232, 2.933197], [2.970651, 2.245259, 4.323465], [1.262292, 0.284985, 14.064354], [4.558739, 3.700057, 12.62884], [2.906915, 1.541408, 11.887076], [2.907964, 4.759331, 10.704676], [1.253978, 2.612074, 9.721827], [2.89727, 0.495257, 8.656999], [2.916154, 3.62209, 7.568647], [1.244501, 1.583599, 6.607085], [4.558038, 4.664599, 5.490356], [2.904701, 8.342311, 15.219956], [4.556204, 6.262567, 16.27438], [4.554556, 9.410932, 17.256685], [2.904198, 7.339988, 18.322841], [1.255028, 5.238326, 19.401604], [4.554792, 8.338086, 1.031917], [2.915826, 6.336295, 2.217663], [2.850811, 9.48913, 2.972177], [4.559126, 7.734413, 4.370554], [2.901495, 5.517271, 14.060867], [6.213839, 8.920744, 12.639167], [4.55921, 6.759285, 11.896681], [4.559182, 9.982757, 10.72699], [2.912863, 7.816974, 9.739319], [4.558263, 5.713944, 8.607214], [4.559978, 8.830382, 7.629953], [2.924929, 6.772685, 6.560284], [6.39859, 9.817373, 5.662626], [4.556248, 3.128049, 15.212818], [6.208474, 1.03265, 16.255608], [6.207251, 4.203711, 17.253519], [4.554838, 2.111564, 18.284551], [2.878824, -0.01758, 19.350077], [6.222321, 3.114287, 0.966861], [4.554838, 1.124243, 1.986686], [4.554245, 4.142913, 2.895551], [6.151414, 2.247051, 4.327809], [4.553837, 0.292649, 14.055722], [7.863254, 3.706055, 12.626884], [6.212296, 1.541452, 11.888148], [6.209088, 4.759378, 10.704978], [4.55944, 2.606285, 9.704367], [6.221875, 0.495514, 8.656157], [6.200265, 3.621104, 7.568402], [4.558341, 1.495877, 6.603041], [7.842449, 4.688367, 5.51728], [6.201205, 8.341725, 15.220839], [7.861771, 6.257909, 16.271219], [7.864751, 9.407752, 17.254022], [6.206642, 7.339797, 18.321703], [4.55546, 5.265494, 19.407314], [7.863438, 8.295547, 1.025776], [6.194883, 6.335662, 2.216646], [6.261204, 9.489973, 2.96927], [7.882222, 7.493142, 4.358039], [6.201661, 5.515157, 14.062128], [9.517993, 8.926621, 12.639118], [7.864699, 6.758574, 11.893708], [7.865712, 9.993332, 10.733845], [6.205544, 7.81788, 9.738557], [7.86176, 5.709786, 8.618968], [7.893631, 8.82268, 7.646626], [6.192522, 6.773798, 6.562152], [9.524858, 9.920581, 5.575283], [7.848631, 3.122336, 15.213819], [9.512042, 1.032924, 16.252712], [9.513783, 4.196269, 17.253353], [7.86619, 2.111023, 18.277028], [6.230087, -0.01718, 19.35007], [9.513588, 3.089389, 0.989626], [7.888795, 1.109832, 2.113273], [7.845913, 4.136989, 2.933921], [9.517215, 2.301005, 4.351661], [7.864015, 0.288198, 14.062883], [1.256866, 3.704469, 12.627232], [9.517784, 1.544598, 11.904608], [9.516423, 4.759505, 10.706795], [7.863755, 2.612745, 9.721798], [9.516838, 0.519178, 8.65209], [9.515021, 3.632356, 7.575126], [7.874775, 1.582438, 6.60529], [1.267466, 4.685154, 5.518381], [-0.407867, 8.334646, 15.223173], [1.253407, 6.259417, 16.274522], [1.245571, 9.408058, 17.253096], [-0.402623, 7.323884, 18.315486], [7.855764, 5.238446, 19.402321], [1.24718, 8.295635, 1.027852], [9.512458, 6.293065, 2.188983], [-0.406946, 9.394459, 2.945444], [1.226082, 7.492176, 4.353766], [9.513252, 5.512898, 14.060194], [2.905404, 8.917764, 12.640551], [1.250936, 6.75794, 11.892456], [1.252895, 9.992835, 10.734095], [9.516196, 7.816976, 9.737361], [1.25571, 5.70919, 8.618873], [1.225394, 8.821904, 7.648888], [9.516943, 6.748698, 6.596737], [2.7222, 9.815312, 5.66644], [4.559156, 10.72262, 4.333425]]}}, {"cell": "clean Σ5(210) tilt boundary", "k_mesh": [3, 5, 2], "energy_eV": -835308.8032134116, "stress_GPa": [[0.7953, 0.0157, -0.1755], [0.0157, 1.0416, 0.3076], [-0.1755, 0.3076, 0.9779]], "total_site_moment_bohr_magnetons": 0.0, "start_made_by": "relaxation in the learned potential PET-OMat", "start_angstrom": {"symbols": ["Ta", "Ta", "Ta", "Ta", "Ta", "Ta", "Ta", "Ta", "Ta", "Ta", "Ta", "Ta", "Ta", "Ta", "Ta", "Ta", "Ta", "Ta", "Ta", "Ta", "Ta", "Ta", "Ta", "Ta", "Ta", "Ta", "Ta", "Ta", "Ta", "Ta", "Ta", "Ta", "Ta", "Ta", "Ta", "Ta", "Ta", "Ta", "Ta", "Ta", "Ta", "Ta", "Ta", "Ta", "Ta", "Ta", "Ta", "Ta", "Ta", "Ta", "Ta", "Ta", "Ta", "Ta", "Ta", "Ta", "Ta", "Ta", "Ta", "Ta", "Ta", "Ta", "Ta", "Ta", "Ta", "Ta", "Ta", "Ta", "Ta", "Ta", "Ta", "Ta", "Ta", "Ta", "Ta", "Ta", "Ta", "Ta", "Ta", "Ta", "Ta", "Ta", "Ta", "Ta"], "cell": [[9.9156, 0.0, 0.0], [0.0, 7.390652, -0.0], [-0.110173, -1.354953, 21.16825]], "positions": [[2.331821, 5.720113, 16.46456], [0.707757, 3.437848, 17.27122], [2.367544, 1.198331, 17.72173], [0.707716, -0.966713, 18.577754], [2.358245, 4.180233, 19.387665], [0.709623, 1.94522, 20.054784], [2.362654, -0.242961, 20.779695], [0.817582, 6.259807, 0.418793], [2.470614, 4.071626, 1.143704], [0.821991, 1.836613, 1.810823], [2.47252, 6.983559, 2.620734], [0.812692, 4.818515, 3.476759], [2.47248, 2.578999, 3.927269], [0.848415, 0.296733, 4.733928], [2.388651, 2.924441, 15.149951], [0.732901, 0.554519, 15.19056], [2.448808, 5.698879, 13.828199], [0.764346, 3.420771, 13.027837], [2.407358, 1.151519, 12.613244], [0.765947, 6.351472, 11.695096], [2.420421, 4.150055, 10.894097], [0.759815, 1.866792, 10.304392], [2.41429, -0.334626, 9.503392], [0.772878, 4.865328, 8.585244], [2.41589, 2.596075, 8.170651], [0.731429, 0.317967, 7.370289], [2.447335, 5.462327, 6.007928], [0.791585, 3.092405, 6.048538], [5.637021, 5.720113, 16.46456], [4.012957, 3.437848, 17.27122], [5.672744, 1.198331, 17.72173], [4.012916, -0.966713, 18.577754], [5.663445, 4.180233, 19.387665], [4.014823, 1.94522, 20.054784], [5.667854, -0.242961, 20.779695], [4.122782, 6.259807, 0.418793], [5.775814, 4.071626, 1.143704], [4.127191, 1.836613, 1.810823], [5.77772, 6.983559, 2.620734], [4.117892, 4.818515, 3.476759], [5.77768, 2.578999, 3.927269], [4.153615, 0.296733, 4.733928], [5.693851, 2.924441, 15.149951], [4.038101, 0.554519, 15.19056], [5.754008, 5.698879, 13.828199], [4.069546, 3.420771, 13.027837], [5.712558, 1.151519, 12.613244], [4.071147, 6.351472, 11.695096], [5.725621, 4.150055, 10.894097], [4.065015, 1.866792, 10.304392], [5.71949, -0.334626, 9.503392], [4.078078, 4.865328, 8.585244], [5.72109, 2.596075, 8.170651], [4.036629, 0.317967, 7.370289], [5.752535, 5.462327, 6.007928], [4.096785, 3.092405, 6.048538], [8.942221, 5.720113, 16.46456], [7.318157, 3.437848, 17.27122], [8.977944, 1.198331, 17.72173], [7.318116, -0.966713, 18.577754], [8.968645, 4.180233, 19.387665], [7.320023, 1.94522, 20.054784], [8.973054, -0.242961, 20.779695], [7.427982, 6.259807, 0.418793], [9.081014, 4.071626, 1.143704], [7.432391, 1.836613, 1.810823], [9.08292, 6.983559, 2.620734], [7.423092, 4.818515, 3.476759], [9.08288, 2.578999, 3.927269], [7.458815, 0.296733, 4.733928], [8.999051, 2.924441, 15.149951], [7.343301, 0.554519, 15.19056], [9.059208, 5.698879, 13.828199], [7.374746, 3.420771, 13.027837], [9.017758, 1.151519, 12.613244], [7.376347, 6.351472, 11.695096], [9.030821, 4.150055, 10.894097], [7.370215, 1.866792, 10.304392], [9.02469, -0.334626, 9.503392], [7.383278, 4.865328, 8.585244], [9.02629, 2.596075, 8.170651], [7.341829, 0.317967, 7.370289], [9.057735, 5.462327, 6.007928], [7.401985, 3.092405, 6.048538]]}, "relaxed_by_dft_angstrom": {"symbols": ["Ta", "Ta", "Ta", "Ta", "Ta", "Ta", "Ta", "Ta", "Ta", "Ta", "Ta", "Ta", "Ta", "Ta", "Ta", "Ta", "Ta", "Ta", "Ta", "Ta", "Ta", "Ta", "Ta", "Ta", "Ta", "Ta", "Ta", "Ta", "Ta", "Ta", "Ta", "Ta", "Ta", "Ta", "Ta", "Ta", "Ta", "Ta", "Ta", "Ta", "Ta", "Ta", "Ta", "Ta", "Ta", "Ta", "Ta", "Ta", "Ta", "Ta", "Ta", "Ta", "Ta", "Ta", "Ta", "Ta", "Ta", "Ta", "Ta", "Ta", "Ta", "Ta", "Ta", "Ta", "Ta", "Ta", "Ta", "Ta", "Ta", "Ta", "Ta", "Ta", "Ta", "Ta", "Ta", "Ta", "Ta", "Ta", "Ta", "Ta", "Ta", "Ta", "Ta", "Ta"], "cell": [[9.9156, 0.0, 0.0], [0.0, 7.390652, 0.0], [-0.110173, -1.354953, 21.16825]], "positions": [[2.364726, 5.75536, 16.463257], [0.719216, 3.47511, 17.212908], [2.372584, 1.212873, 17.732911], [0.716067, -0.950375, 18.573926], [2.365039, 4.183487, 19.363281], [0.711628, 1.952813, 20.061091], [2.363083, -0.239271, 20.784407], [0.817154, 6.256117, 0.414081], [2.468608, 4.064034, 1.137398], [0.815198, 1.833359, 1.835207], [2.464169, 6.967221, 2.624562], [0.807653, 4.803973, 3.465577], [2.461021, 2.541736, 3.985581], [0.815511, 0.261486, 4.735232], [2.391079, 2.833322, 15.153283], [0.73687, 0.506057, 15.173899], [2.424393, 5.732761, 13.83112], [0.758031, 3.450797, 13.090516], [2.407962, 1.176406, 12.5863], [0.762352, 6.370511, 11.702015], [2.417459, 4.134384, 10.928939], [0.762777, 1.882463, 10.269549], [2.417885, -0.353665, 9.496474], [0.772275, 4.84044, 8.612188], [2.422205, 2.56605, 8.107973], [0.755844, 0.284086, 7.367368], [2.443366, 5.51079, 6.024589], [0.789157, 3.183525, 6.045205], [5.669926, 5.75536, 16.463257], [4.024416, 3.47511, 17.212908], [5.677784, 1.212873, 17.732911], [4.021267, -0.950375, 18.573926], [5.670239, 4.183487, 19.363281], [4.016828, 1.952813, 20.061091], [5.668283, -0.239271, 20.784407], [4.122354, 6.256117, 0.414081], [5.773808, 4.064034, 1.137398], [4.120398, 1.833359, 1.835207], [5.769369, 6.967221, 2.624562], [4.112853, 4.803973, 3.465577], [5.766221, 2.541736, 3.985581], [4.120711, 0.261486, 4.735232], [5.696279, 2.833322, 15.153283], [4.04207, 0.506057, 15.173899], [5.729593, 5.732761, 13.83112], [4.063231, 3.450797, 13.090516], [5.713162, 1.176406, 12.5863], [4.067552, 6.370511, 11.702015], [5.722659, 4.134384, 10.928939], [4.067977, 1.882463, 10.269549], [5.723085, -0.353665, 9.496474], [4.077475, 4.84044, 8.612188], [5.727405, 2.56605, 8.107973], [4.061044, 0.284086, 7.367368], [5.748566, 5.51079, 6.024589], [4.094357, 3.183525, 6.045205], [8.975126, 5.75536, 16.463257], [7.329616, 3.47511, 17.212908], [8.982984, 1.212873, 17.732911], [7.326467, -0.950375, 18.573926], [8.975439, 4.183487, 19.363281], [7.322028, 1.952813, 20.061091], [8.973483, -0.239271, 20.784407], [7.427554, 6.256117, 0.414081], [9.079008, 4.064034, 1.137398], [7.425598, 1.833359, 1.835207], [9.074569, 6.967221, 2.624562], [7.418053, 4.803973, 3.465577], [9.071421, 2.541736, 3.985581], [7.425911, 0.261486, 4.735232], [9.001479, 2.833322, 15.153283], [7.34727, 0.506057, 15.173899], [9.034793, 5.732761, 13.83112], [7.368431, 3.450797, 13.090516], [9.018362, 1.176406, 12.5863], [7.372752, 6.370511, 11.702015], [9.027859, 4.134384, 10.928939], [7.373177, 1.882463, 10.269549], [9.028285, -0.353665, 9.496474], [7.382675, 4.84044, 8.612188], [9.032605, 2.56605, 8.107973], [7.366244, 0.284086, 7.367368], [9.053766, 5.51079, 6.024589], [7.399557, 3.183525, 6.045205]]}}, {"cell": "Σ5(210) tilt boundary with one Be", "site": "interstitial, 9 neighbours at 2.43–2.94 Å and the next at 3.81", "energy_from_the_grain_eV": -2.101, "k_mesh": [3, 5, 2], "energy_eV": -835403.2816549863, "stress_GPa": [[-0.1217, -0.0004, -0.2059], [-0.0004, 0.667, 0.3506], [-0.2059, 0.3506, -0.2444]], "total_site_moment_bohr_magnetons": 0.0, "start_made_by": "relaxation in the learned potential PET-OMat", "start_angstrom": {"symbols": ["Ta", "Ta", "Ta", "Ta", "Ta", "Ta", "Ta", "Ta", "Ta", "Ta", "Ta", "Ta", "Ta", "Ta", "Ta", "Ta", "Ta", "Ta", "Ta", "Ta", "Ta", "Ta", "Ta", "Ta", "Ta", "Ta", "Ta", "Ta", "Ta", "Ta", "Ta", "Ta", "Ta", "Ta", "Ta", "Ta", "Ta", "Ta", "Ta", "Ta", "Ta", "Ta", "Ta", "Ta", "Ta", "Ta", "Ta", "Ta", "Ta", "Ta", "Ta", "Ta", "Ta", "Ta", "Ta", "Ta", "Ta", "Ta", "Ta", "Ta", "Ta", "Ta", "Ta", "Ta", "Ta", "Ta", "Ta", "Ta", "Ta", "Ta", "Ta", "Ta", "Ta", "Ta", "Ta", "Ta", "Ta", "Ta", "Ta", "Ta", "Ta", "Ta", "Ta", "Ta", "Be"], "cell": [[9.9156, 0.0, 0.0], [0.0, 7.390652, 0.0], [-0.110173, -1.354953, 21.16825]], "positions": [[2.349052, 5.752806, 16.469886], [0.71103, 3.474447, 17.212695], [2.365137, 1.21457, 17.733946], [0.703952, -0.945137, 18.567968], [2.350787, 4.185891, 19.354512], [0.697686, 1.957503, 20.056807], [2.348647, -0.230713, 20.770367], [0.794527, 6.258018, 0.396137], [2.450669, 4.069386, 1.127774], [0.800212, 1.836123, 1.813537], [2.464329, 6.974737, 2.555525], [0.794173, 4.829837, 3.468327], [2.443985, 2.567566, 3.979521], [0.913596, 0.258953, 4.687768], [2.39372, 2.823046, 15.162887], [0.73961, 0.499244, 15.185255], [2.44392, 5.725594, 13.853275], [0.772822, 3.449245, 13.104541], [2.422288, 1.177624, 12.608857], [0.773703, 6.370968, 11.730663], [2.433951, 4.136077, 10.953218], [0.789544, 1.876301, 10.302645], [2.461768, -0.351126, 9.573561], [0.78593, 4.855157, 8.63058], [2.450151, 2.593888, 8.125822], [0.959556, 0.277703, 7.430583], [2.464214, 5.488349, 6.048955], [0.753933, 3.214281, 6.051317], [5.654373, 5.751697, 16.468603], [4.016722, 3.474712, 17.212234], [5.671513, 1.214461, 17.734038], [4.010497, -0.944817, 18.565831], [5.65996, 4.185687, 19.354431], [4.004512, 1.958795, 20.051328], [5.65496, -0.231, 20.769917], [4.107936, 6.25726, 0.384537], [5.763393, 4.068897, 1.127196], [4.1021, 1.855935, 1.814806], [5.731634, 6.97318, 2.554267], [4.101148, 4.808738, 3.456452], [5.743552, 2.566537, 3.981647], [4.075872, 0.272363, 4.719663], [5.702497, 2.822574, 15.16287], [4.04645, 0.495582, 15.177179], [5.763327, 5.72582, 13.852622], [4.08047, 3.452082, 13.110687], [5.730572, 1.177963, 12.608018], [4.08716, 6.373264, 11.74856], [5.744822, 4.136239, 10.951925], [4.092, 1.901218, 10.302778], [5.727123, -0.349969, 9.569781], [4.093285, 4.843853, 8.637688], [5.748381, 2.593608, 8.123078], [4.111393, 0.300856, 7.396851], [5.726944, 5.487009, 6.04663], [4.09342, 3.155918, 6.051763], [8.959746, 5.752497, 16.467327], [7.321961, 3.474702, 17.212677], [8.976128, 1.214788, 17.734955], [7.316617, -0.945312, 18.567292], [8.963176, 4.185158, 19.35622], [7.311585, 1.957348, 20.05685], [8.959478, -0.236184, 20.769658], [7.4217, 6.257551, 0.395641], [9.064748, 4.073703, 1.140321], [7.402818, 1.835391, 1.813857], [9.057388, 6.970456, 2.607849], [7.408259, 4.827512, 3.467389], [9.052869, 2.50839, 3.951982], [7.238034, 0.255873, 4.678972], [9.005285, 2.826475, 15.162135], [7.352978, 0.498694, 15.186474], [9.061913, 5.727246, 13.848321], [7.387307, 3.449857, 13.103776], [9.033316, 1.173227, 12.610784], [7.398588, 6.370782, 11.729231], [9.047195, 4.138744, 10.940627], [7.392272, 1.87704, 10.301084], [9.049933, -0.362182, 9.510215], [7.397706, 4.856366, 8.628349], [9.057226, 2.526166, 8.150167], [7.270953, 0.27936, 7.42021], [9.054735, 5.706454, 6.06338], [7.441578, 3.217142, 6.050401], [9.057857, 1.186652, 6.055722]]}, "relaxed_by_dft_angstrom": {"symbols": ["Ta", "Ta", "Ta", "Ta", "Ta", "Ta", "Ta", "Ta", "Ta", "Ta", "Ta", "Ta", "Ta", "Ta", "Ta", "Ta", "Ta", "Ta", "Ta", "Ta", "Ta", "Ta", "Ta", "Ta", "Ta", "Ta", "Ta", "Ta", "Ta", "Ta", "Ta", "Ta", "Ta", "Ta", "Ta", "Ta", "Ta", "Ta", "Ta", "Ta", "Ta", "Ta", "Ta", "Ta", "Ta", "Ta", "Ta", "Ta", "Ta", "Ta", "Ta", "Ta", "Ta", "Ta", "Ta", "Ta", "Ta", "Ta", "Ta", "Ta", "Ta", "Ta", "Ta", "Ta", "Ta", "Ta", "Ta", "Ta", "Ta", "Ta", "Ta", "Ta", "Ta", "Ta", "Ta", "Ta", "Ta", "Ta", "Ta", "Ta", "Ta", "Ta", "Ta", "Ta", "Be"], "cell": [[9.9156, 0.0, 0.0], [0.0, 7.390652, 0.0], [-0.110173, -1.354953, 21.16825]], "positions": [[2.35945, 5.746719, 16.470456], [0.718839, 3.471682, 17.218502], [2.373191, 1.208246, 17.729942], [0.714945, -0.952925, 18.573099], [2.364557, 4.184818, 19.358544], [0.70868, 1.956622, 20.0543], [2.362921, -0.232794, 20.770397], [0.809673, 6.262675, 0.401102], [2.465251, 4.07576, 1.12398], [0.825114, 1.835078, 1.796182], [2.480237, 6.978049, 2.573672], [0.806742, 4.84028, 3.470576], [2.468195, 2.584642, 3.962693], [0.941768, 0.283759, 4.695514], [2.390112, 2.823694, 15.166652], [0.737893, 0.502536, 15.161214], [2.424034, 5.717499, 13.851147], [0.760709, 3.443871, 13.109254], [2.415122, 1.176041, 12.601797], [0.757993, 6.374213, 11.734601], [2.42192, 4.140785, 10.963034], [0.783164, 1.882181, 10.30862], [2.445392, -0.348324, 9.568118], [0.779244, 4.863878, 8.635162], [2.440265, 2.599217, 8.135548], [0.907229, 0.296884, 7.440548], [2.459017, 5.464099, 6.047833], [0.745289, 3.139891, 6.045216], [5.673898, 5.746812, 16.469699], [4.025046, 3.472696, 17.212161], [5.677328, 1.208574, 17.729866], [4.020296, -0.951191, 18.568453], [5.667796, 4.184978, 19.357931], [4.01492, 1.958591, 20.046836], [5.663507, -0.232895, 20.769391], [4.118712, 6.258304, 0.388111], [5.77123, 4.075962, 1.122739], [4.116384, 1.856438, 1.813493], [5.743985, 6.977116, 2.566297], [4.109888, 4.811314, 3.468257], [5.749353, 2.58299, 3.962114], [4.113858, 0.269905, 4.723768], [5.70137, 2.823968, 15.166437], [4.045579, 0.496277, 15.168014], [5.726082, 5.717984, 13.850158], [4.065674, 3.443527, 13.117518], [5.716453, 1.17622, 12.600804], [4.071821, 6.372773, 11.746243], [5.726168, 4.140352, 10.961721], [4.075441, 1.903209, 10.295571], [5.710837, -0.347849, 9.561318], [4.081626, 4.835837, 8.63102], [5.72557, 2.600285, 8.135142], [4.076599, 0.281629, 7.396287], [5.732747, 5.463985, 6.056828], [4.096048, 3.137496, 6.05117], [8.974661, 5.751554, 16.470955], [7.331444, 3.472014, 17.218093], [8.983021, 1.209634, 17.731221], [7.325693, -0.952763, 18.572392], [8.973901, 4.182453, 19.360366], [7.321209, 1.956675, 20.053891], [8.971589, -0.237314, 20.768941], [7.431354, 6.26172, 0.398239], [9.076702, 4.076831, 1.138326], [7.4085, 1.835144, 1.794442], [9.073423, 6.98566, 2.59985], [7.414647, 4.83818, 3.469704], [9.067451, 2.55029, 3.88771], [7.275482, 0.276216, 4.678259], [9.003814, 2.836744, 15.164606], [7.352778, 0.503336, 15.163796], [9.032526, 5.725118, 13.850732], [7.370774, 3.443889, 13.109136], [9.022653, 1.17548, 12.603333], [7.382739, 6.374122, 11.731416], [9.031355, 4.141329, 10.94996], [7.367006, 1.882157, 10.306865], [9.032838, -0.347324, 9.529893], [7.383562, 4.865675, 8.634206], [9.040081, 2.58488, 8.20023], [7.255795, 0.302788, 7.423576], [9.05368, 5.652202, 6.063743], [7.445743, 3.140127, 6.044047], [9.052669, 1.201519, 6.051202]]}}], "run_times": ["r²SCAN equation of state in the DFT code (1 atoms): 13 s on 16 vCPUs (Intel Xeon).", "vibrations with the learned potential PET-OMat (128 atoms): 99 s on 16 vCPUs (AMD EPYC).", "search for sites, and vibrations, with the learned potential PET-OMat, 4 runs (80 to 128 atoms): 143 to 239 s each on 16 vCPUs (AMD EPYC).", "r²SCAN relaxation, 10 runs (80 to 128 atoms): 41 to 3,637 s each on 16 vCPUs (AMD EPYC, Intel Xeon).", "search for the boundary's structure with the learned potential PET-OMat, 3 runs (80 to 108 atoms): 35 to 61 s each on 16 vCPUs (AMD EPYC)."]}